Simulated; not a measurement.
{"series": "H, at the vacancy that N133 leaves in a stack of Si₃N₄ on the polar faces of Al₀.₂₅Ga₀.₇₅N, and in stacks of the same bonding, by the channel's share of Al", "what_changes": "the channel's share of Al", "about": "These values are gathered from the members' own records, and the series may have further members that aren't given here. A pair of members is compared in the methods that have both. The methods disagree on it if two put it in opposite orders, each by more than any stated margin, and it's otherwise too close to tell if one is within that margin. Signs are counted likewise. A percentage is null where the mean size is within the margin. Agreement between methods doesn't show that they're right.", "quantities": [{"quantity": "the binding energy against the free atoms or radicals, in eV, with the Fermi level at mid-gap in the material that each member names", "methods_and_checks": [{"for": ["0%: a vacancy of N, with GaN"], "about": "Plane-wave PAW DFT, with waves that fade out about a cutoff of 510 eV and end at 561, the one k-point (¼, ¼, ¼) and 0.01 eV of Gaussian smearing. The meta-GGA r²SCAN and the screened hybrid HSE06 each relaxed all the atoms, at a fixed lattice. The learned potential PET-MAD proposed the forms. Each defect is in its lowest held charge, and a group such as OH is whole unless a note says otherwise. A layer's band edges are calculated apart, in the same functional on a k-mesh, and lined up by the potential at its inner atoms. They are the bulk material's, and lack a thin layer's confinement, though a monolayer's are those of the lone sheet. A crystal's have r²SCAN's shift from spin–orbit coupling, which nothing else has, and a glass's lie in the tails of its bands. Against 10 measured activation energies of H₂'s reaction with dangling bonds and of the H's loss, with zero-point terms, HSE06 was 0.35 eV off on average (16% of their size). That missed our marks, but beat predicting no change between like cases. The others' mean misses were: HISS 0.36 eV (17%), r²SCAN 0.39 eV (18%). At the Si and Ge of a channel, its barriers counted from H₂ in the gas were on average 0.33 eV too low (21%), and its energies to free an H atom 0.48 eV too high (18%). Some of the measured barriers count from H₂ dissolved in the oxide, which could move that first error by 0.1 eV (6%) either way. Those are all in Si, SiGe, SiC or SiO₂, and no other material's, passivant's or step's energy was checked. r²SCAN's anharmonic X–H stretches were on average 2.6% from 12 measured ones, some of them on free surfaces. That failed our check, as it did no better between like cases than predicting no change. Against 10 measured levels of dangling bonds at Si and SiC under SiO₂, HSE06 was 0.58 eV off on average (28% of the gap). That failed our check, as it did no better between like cases than predicting no change. On Si its +1/0 levels were on average 0.31 eV too low (28%), and its 0/−1 levels 0.13 eV too high (12%). On SiC those of a C adatom over a second-layer C, which may not be the measured centre, were 2.01 eV too high (62%). On the hollow site, which was tried afterwards, its +1/0 level was 0.43 eV too low (13%), and its 0/−1 level 0.92 eV too high (28%). Against 46 measured levels of main-group defects in bulk crystals, placed in the middle of such stacks' channels, HSE06 gave a value for 43, and was 0.13 eV off on average (7% of the gap). That missed our marks, but beat predicting no change between like cases. Against 24 measured levels of transition metals placed likewise, HSE06 was 0.18 eV off on average (13% of the gap). That passed our check. Against 9 measured levels in insulators, which are less surely assigned, HSE06 gave a value for 7, and was 0.54 eV off on average (8% of the insulator's calculated gap), mostly too low. That missed our marks, but beat predicting no change between like cases. Against 36 measured valence offsets at insulators, HSE06 was 0.73 eV off on average (36% of their size), mostly too low. That missed our marks, but beat predicting no change between like cases. HSE06's isotropic hyperfine couplings were a median of 22% from 9 measured ones. That missed our marks, but beat predicting no change between like cases. For Si₃N₄ on the polar faces of GaN, the HSE06 barrier for holes from amorphous Si₃N₄ into GaN, at its (0001) face, is 0.10 eV (23%) over the median of 4 laboratories' measurements, which span 1.6 eV. For Si₃N₄ on the polar faces of GaN, the HSE06 barrier for holes from GaN into amorphous Si₃N₄, at its (000-1) face, is 0.51 eV (11% of the latter layer's calculated gap) under the median of 2 laboratories' measurements. At the nitride's K centre (a dangling bond on Si with three N behind it), HSE06 had the neutral's spin on that Si, as measured, at 6 of 6 sites, and the measured negative U at 2 of 6 sites (with no value at 1). The mean of its two levels was 1.22 eV too low (27% of the gap). This is no independent check. "}, {"for": ["25%: a vacancy of N, with Al₀.₂₅Ga₀.₇₅N"], "about": "Plane-wave PAW DFT, with waves that fade out about a cutoff of 510 eV and end at 561, the one k-point (¼, ¼, ¼) and 0.01 eV of Gaussian smearing. The meta-GGA r²SCAN and the screened hybrid HSE06 each relaxed all the atoms, at a fixed lattice. The learned potential PET-MAD proposed the forms. Each defect is in its lowest held charge, and a group such as OH is whole unless a note says otherwise. A layer's band edges are calculated apart, in the same functional on a k-mesh, and lined up by the potential at its inner atoms. They are the bulk material's, and lack a thin layer's confinement, though a monolayer's are those of the lone sheet. A crystal's have r²SCAN's shift from spin–orbit coupling, which nothing else has, and a glass's lie in the tails of its bands. Against 10 measured activation energies of H₂'s reaction with dangling bonds and of the H's loss, with zero-point terms, HSE06 was 0.35 eV off on average (16% of their size). That missed our marks, but beat predicting no change between like cases. The others' mean misses were: HISS 0.36 eV (17%), r²SCAN 0.39 eV (18%). At the Si and Ge of a channel, its barriers counted from H₂ in the gas were on average 0.33 eV too low (21%), and its energies to free an H atom 0.48 eV too high (18%). Some of the measured barriers count from H₂ dissolved in the oxide, which could move that first error by 0.1 eV (6%) either way. Those are all in Si, SiGe, SiC or SiO₂, and no other material's, passivant's or step's energy was checked. r²SCAN's anharmonic X–H stretches were on average 2.6% from 12 measured ones, some of them on free surfaces. That failed our check, as it did no better between like cases than predicting no change. Against 10 measured levels of dangling bonds at Si and SiC under SiO₂, HSE06 was 0.58 eV off on average (28% of the gap). That failed our check, as it did no better between like cases than predicting no change. On Si its +1/0 levels were on average 0.31 eV too low (28%), and its 0/−1 levels 0.13 eV too high (12%). On SiC those of a C adatom over a second-layer C, which may not be the measured centre, were 2.01 eV too high (62%). On the hollow site, which was tried afterwards, its +1/0 level was 0.43 eV too low (13%), and its 0/−1 level 0.92 eV too high (28%). Against 46 measured levels of main-group defects in bulk crystals, placed in the middle of such stacks' channels, HSE06 gave a value for 43, and was 0.13 eV off on average (7% of the gap). That missed our marks, but beat predicting no change between like cases. Against 24 measured levels of transition metals placed likewise, HSE06 was 0.18 eV off on average (13% of the gap). That passed our check. Against 9 measured levels in insulators, which are less surely assigned, HSE06 gave a value for 7, and was 0.54 eV off on average (8% of the insulator's calculated gap), mostly too low. That missed our marks, but beat predicting no change between like cases. Against 36 measured valence offsets at insulators, HSE06 was 0.73 eV off on average (36% of their size), mostly too low. That missed our marks, but beat predicting no change between like cases. HSE06's isotropic hyperfine couplings were a median of 22% from 9 measured ones. That missed our marks, but beat predicting no change between like cases. For Si₃N₄ on the polar faces of Al₀.₂₅Ga₀.₇₅N, the HSE06 barrier for holes from Al₀.₂₅Ga₀.₇₅N into amorphous Si₃N₄, at its (0001) face, is 0.83 eV (19% of the latter layer's calculated gap) under one laboratory's measurement. For Si₃N₄ on the polar faces of Al₀.₂₅Ga₀.₇₅N, the HSE06 barrier for electrons from Al₀.₂₅Ga₀.₇₅N into amorphous Si₃N₄, at its (0001) face, is 0.70 eV (94%) over one laboratory's measurement. At the nitride's K centre (a dangling bond on Si with three N behind it), HSE06 had the neutral's spin on that Si, as measured, at 6 of 6 sites, and the measured negative U at 2 of 6 sites (with no value at 1). The mean of its two levels was 1.22 eV too low (27% of the gap). This is no independent check. "}], "members": [{"member": "0%: a vacancy of N, with GaN", "note": "At mid-gap HSE06 has the charge +1 when bare, and +2 with the passivant. In HSE06's charge +4 the passivant has left the vacancy's neighbours, and bonds only to N253. That charge's energies and levels are those of the open vacancy with the passivant beside it. In HSE06's charge +3 the passivant has left the vacancy's neighbours, and bonds only to N253. That charge's energies and levels are those of the open vacancy with the passivant beside it. In HSE06's charge +2 the passivant has left the vacancy's neighbours, and bonds only to N243. That charge's energies and levels are those of the open vacancy with the passivant beside it. In HSE06's charge +1 the passivant has left the vacancy's neighbours, and bonds only to N253. The vacancy has itself moved or spread, so that charge's energies and levels include a rearrangement. In HSE06's charge 0 the passivant has left the vacancy's neighbours, and bonds only to N253. The vacancy has itself moved or spread, so that charge's energies and levels include a rearrangement. In HSE06's charge −1 the passivant has left the vacancy's neighbours, and bonds only to N253. The vacancy has itself moved or spread, so that charge's energies and levels include a rearrangement. In HSE06's charge −2 the passivant has left the vacancy's neighbours, and bonds only to N253. The vacancy has itself moved or spread, so that charge's energies and levels include a rearrangement. Bare: In HSE06's charge −1 and −3 the form given has rebonded, so that the defect left the site at which it was made, or spread into the glass. A level to a charge that stayed includes that rearrangement, which needn't be undone when the carrier returns. With the passivant: In HSE06's charge +1, 0, −1 and −2 the form given has rebonded, so that the defect left the site at which it was made, or spread into the glass. A level to a charge that stayed includes that rearrangement, which needn't be undone when the carrier returns.", "HSE06": 2.83, "HISS": 2.82, "r²SCAN": 2.71}, {"member": "25%: a vacancy of N, with Al₀.₂₅Ga₀.₇₅N", "note": "At mid-gap HSE06 has the charge +1 when bare, and +2 with the passivant. In HSE06's charge +4 the passivant has left the vacancy's neighbours, and bonds only to N242. That charge's energies and levels are those of the open vacancy with the passivant beside it. In HSE06's charge +3 the passivant has left the vacancy's neighbours, and bonds only to N253. That charge's energies and levels are those of the open vacancy with the passivant beside it. In HSE06's charge +2 the passivant has left the vacancy's neighbours, and bonds only to N243. That charge's energies and levels are those of the open vacancy with the passivant beside it. In HSE06's charge +1 the passivant has left the vacancy's neighbours, and bonds only to N253. That charge's energies and levels are those of the open vacancy with the passivant beside it. With the passivant: In charge +3 the atoms ended in different forms in HSE06 and r²SCAN, so part of their difference is one of structure.", "HSE06": 2.75, "HISS": 2.74, "r²SCAN": 2.62}], "agreement": {"margin": 0.05, "all methods": {"on_each_member's_sign": {"agree": 2, "disagree": 0}, "on_each_pair's_order": {"agree": 1, "disagree": 0}}, "HISS against HSE06": {"on_each_member's_sign": {"agree": 2, "disagree": 0}, "on_each_pair's_order": {"agree": 1, "disagree": 0}, "mean_difference": -0.01, "mean_absolute_difference_as_percent_of_the_mean_size": 0.4, "mean_absolute_difference_in_changes_between_members_as_percent_of_their_mean_size": 0.0}, "r²SCAN against HSE06": {"on_each_member's_sign": {"agree": 2, "disagree": 0}, "on_each_pair's_order": {"agree": 1, "disagree": 0}, "mean_difference": -0.125, "mean_absolute_difference_as_percent_of_the_mean_size": 4.5, "mean_absolute_difference_in_changes_between_members_as_percent_of_their_mean_size": 12.5}}}, {"quantity": "the energy that passivation takes up, in eV, with atoms exchanged with their elements and the Fermi level at mid-gap in the material that each member names", "methods_and_checks": [{"for": ["0%: a vacancy of N, with GaN"], "about": "Plane-wave PAW DFT, with waves that fade out about a cutoff of 510 eV and end at 561, the one k-point (¼, ¼, ¼) and 0.01 eV of Gaussian smearing. The meta-GGA r²SCAN and the screened hybrid HSE06 each relaxed all the atoms, at a fixed lattice. The learned potential PET-MAD proposed the forms. Each defect is in its lowest held charge, and a group such as OH is whole unless a note says otherwise. A layer's band edges are calculated apart, in the same functional on a k-mesh, and lined up by the potential at its inner atoms. They are the bulk material's, and lack a thin layer's confinement, though a monolayer's are those of the lone sheet. A crystal's have r²SCAN's shift from spin–orbit coupling, which nothing else has, and a glass's lie in the tails of its bands. Against 10 measured activation energies of H₂'s reaction with dangling bonds and of the H's loss, with zero-point terms, HSE06 was 0.35 eV off on average (16% of their size). That missed our marks, but beat predicting no change between like cases. The others' mean misses were: HISS 0.36 eV (17%), r²SCAN 0.39 eV (18%). At the Si and Ge of a channel, its barriers counted from H₂ in the gas were on average 0.33 eV too low (21%), and its energies to free an H atom 0.48 eV too high (18%). Some of the measured barriers count from H₂ dissolved in the oxide, which could move that first error by 0.1 eV (6%) either way. Those are all in Si, SiGe, SiC or SiO₂, and no other material's, passivant's or step's energy was checked. r²SCAN's anharmonic X–H stretches were on average 2.6% from 12 measured ones, some of them on free surfaces. That failed our check, as it did no better between like cases than predicting no change. Against 10 measured levels of dangling bonds at Si and SiC under SiO₂, HSE06 was 0.58 eV off on average (28% of the gap). That failed our check, as it did no better between like cases than predicting no change. On Si its +1/0 levels were on average 0.31 eV too low (28%), and its 0/−1 levels 0.13 eV too high (12%). On SiC those of a C adatom over a second-layer C, which may not be the measured centre, were 2.01 eV too high (62%). On the hollow site, which was tried afterwards, its +1/0 level was 0.43 eV too low (13%), and its 0/−1 level 0.92 eV too high (28%). Against 46 measured levels of main-group defects in bulk crystals, placed in the middle of such stacks' channels, HSE06 gave a value for 43, and was 0.13 eV off on average (7% of the gap). That missed our marks, but beat predicting no change between like cases. Against 24 measured levels of transition metals placed likewise, HSE06 was 0.18 eV off on average (13% of the gap). That passed our check. Against 9 measured levels in insulators, which are less surely assigned, HSE06 gave a value for 7, and was 0.54 eV off on average (8% of the insulator's calculated gap), mostly too low. That missed our marks, but beat predicting no change between like cases. Against 36 measured valence offsets at insulators, HSE06 was 0.73 eV off on average (36% of their size), mostly too low. That missed our marks, but beat predicting no change between like cases. HSE06's isotropic hyperfine couplings were a median of 22% from 9 measured ones. That missed our marks, but beat predicting no change between like cases. For Si₃N₄ on the polar faces of GaN, the HSE06 barrier for holes from amorphous Si₃N₄ into GaN, at its (0001) face, is 0.10 eV (23%) over the median of 4 laboratories' measurements, which span 1.6 eV. For Si₃N₄ on the polar faces of GaN, the HSE06 barrier for holes from GaN into amorphous Si₃N₄, at its (000-1) face, is 0.51 eV (11% of the latter layer's calculated gap) under the median of 2 laboratories' measurements. At the nitride's K centre (a dangling bond on Si with three N behind it), HSE06 had the neutral's spin on that Si, as measured, at 6 of 6 sites, and the measured negative U at 2 of 6 sites (with no value at 1). The mean of its two levels was 1.22 eV too low (27% of the gap). This is no independent check. "}, {"for": ["25%: a vacancy of N, with Al₀.₂₅Ga₀.₇₅N"], "about": "Plane-wave PAW DFT, with waves that fade out about a cutoff of 510 eV and end at 561, the one k-point (¼, ¼, ¼) and 0.01 eV of Gaussian smearing. The meta-GGA r²SCAN and the screened hybrid HSE06 each relaxed all the atoms, at a fixed lattice. The learned potential PET-MAD proposed the forms. Each defect is in its lowest held charge, and a group such as OH is whole unless a note says otherwise. A layer's band edges are calculated apart, in the same functional on a k-mesh, and lined up by the potential at its inner atoms. They are the bulk material's, and lack a thin layer's confinement, though a monolayer's are those of the lone sheet. A crystal's have r²SCAN's shift from spin–orbit coupling, which nothing else has, and a glass's lie in the tails of its bands. Against 10 measured activation energies of H₂'s reaction with dangling bonds and of the H's loss, with zero-point terms, HSE06 was 0.35 eV off on average (16% of their size). That missed our marks, but beat predicting no change between like cases. The others' mean misses were: HISS 0.36 eV (17%), r²SCAN 0.39 eV (18%). At the Si and Ge of a channel, its barriers counted from H₂ in the gas were on average 0.33 eV too low (21%), and its energies to free an H atom 0.48 eV too high (18%). Some of the measured barriers count from H₂ dissolved in the oxide, which could move that first error by 0.1 eV (6%) either way. Those are all in Si, SiGe, SiC or SiO₂, and no other material's, passivant's or step's energy was checked. r²SCAN's anharmonic X–H stretches were on average 2.6% from 12 measured ones, some of them on free surfaces. That failed our check, as it did no better between like cases than predicting no change. Against 10 measured levels of dangling bonds at Si and SiC under SiO₂, HSE06 was 0.58 eV off on average (28% of the gap). That failed our check, as it did no better between like cases than predicting no change. On Si its +1/0 levels were on average 0.31 eV too low (28%), and its 0/−1 levels 0.13 eV too high (12%). On SiC those of a C adatom over a second-layer C, which may not be the measured centre, were 2.01 eV too high (62%). On the hollow site, which was tried afterwards, its +1/0 level was 0.43 eV too low (13%), and its 0/−1 level 0.92 eV too high (28%). Against 46 measured levels of main-group defects in bulk crystals, placed in the middle of such stacks' channels, HSE06 gave a value for 43, and was 0.13 eV off on average (7% of the gap). That missed our marks, but beat predicting no change between like cases. Against 24 measured levels of transition metals placed likewise, HSE06 was 0.18 eV off on average (13% of the gap). That passed our check. Against 9 measured levels in insulators, which are less surely assigned, HSE06 gave a value for 7, and was 0.54 eV off on average (8% of the insulator's calculated gap), mostly too low. That missed our marks, but beat predicting no change between like cases. Against 36 measured valence offsets at insulators, HSE06 was 0.73 eV off on average (36% of their size), mostly too low. That missed our marks, but beat predicting no change between like cases. HSE06's isotropic hyperfine couplings were a median of 22% from 9 measured ones. That missed our marks, but beat predicting no change between like cases. For Si₃N₄ on the polar faces of Al₀.₂₅Ga₀.₇₅N, the HSE06 barrier for holes from Al₀.₂₅Ga₀.₇₅N into amorphous Si₃N₄, at its (0001) face, is 0.83 eV (19% of the latter layer's calculated gap) under one laboratory's measurement. For Si₃N₄ on the polar faces of Al₀.₂₅Ga₀.₇₅N, the HSE06 barrier for electrons from Al₀.₂₅Ga₀.₇₅N into amorphous Si₃N₄, at its (0001) face, is 0.70 eV (94%) over one laboratory's measurement. At the nitride's K centre (a dangling bond on Si with three N behind it), HSE06 had the neutral's spin on that Si, as measured, at 6 of 6 sites, and the measured negative U at 2 of 6 sites (with no value at 1). The mean of its two levels was 1.22 eV too low (27% of the gap). This is no independent check. "}], "members": [{"member": "0%: a vacancy of N, with GaN", "note": "At mid-gap HSE06 has the charge +1 when bare, and +2 with the passivant. In HSE06's charge +4 the passivant has left the vacancy's neighbours, and bonds only to N253. That charge's energies and levels are those of the open vacancy with the passivant beside it. In HSE06's charge +3 the passivant has left the vacancy's neighbours, and bonds only to N253. That charge's energies and levels are those of the open vacancy with the passivant beside it. In HSE06's charge +2 the passivant has left the vacancy's neighbours, and bonds only to N243. That charge's energies and levels are those of the open vacancy with the passivant beside it. In HSE06's charge +1 the passivant has left the vacancy's neighbours, and bonds only to N253. The vacancy has itself moved or spread, so that charge's energies and levels include a rearrangement. In HSE06's charge 0 the passivant has left the vacancy's neighbours, and bonds only to N253. The vacancy has itself moved or spread, so that charge's energies and levels include a rearrangement. In HSE06's charge −1 the passivant has left the vacancy's neighbours, and bonds only to N253. The vacancy has itself moved or spread, so that charge's energies and levels include a rearrangement. In HSE06's charge −2 the passivant has left the vacancy's neighbours, and bonds only to N253. The vacancy has itself moved or spread, so that charge's energies and levels include a rearrangement. Bare: In HSE06's charge −1 and −3 the form given has rebonded, so that the defect left the site at which it was made, or spread into the glass. A level to a charge that stayed includes that rearrangement, which needn't be undone when the carrier returns. With the passivant: In HSE06's charge +1, 0, −1 and −2 the form given has rebonded, so that the defect left the site at which it was made, or spread into the glass. A level to a charge that stayed includes that rearrangement, which needn't be undone when the carrier returns.", "HSE06": -0.56, "HISS": -0.55, "r²SCAN": -0.38}, {"member": "25%: a vacancy of N, with Al₀.₂₅Ga₀.₇₅N", "note": "At mid-gap HSE06 has the charge +1 when bare, and +2 with the passivant. In HSE06's charge +4 the passivant has left the vacancy's neighbours, and bonds only to N242. That charge's energies and levels are those of the open vacancy with the passivant beside it. In HSE06's charge +3 the passivant has left the vacancy's neighbours, and bonds only to N253. That charge's energies and levels are those of the open vacancy with the passivant beside it. In HSE06's charge +2 the passivant has left the vacancy's neighbours, and bonds only to N243. That charge's energies and levels are those of the open vacancy with the passivant beside it. In HSE06's charge +1 the passivant has left the vacancy's neighbours, and bonds only to N253. That charge's energies and levels are those of the open vacancy with the passivant beside it. With the passivant: In charge +3 the atoms ended in different forms in HSE06 and r²SCAN, so part of their difference is one of structure.", "HSE06": -0.49, "HISS": -0.48, "r²SCAN": -0.28}], "agreement": {"margin": 0.05, "all methods": {"on_each_member's_sign": {"agree": 2, "disagree": 0}, "on_each_pair's_order": {"agree": 1, "disagree": 0}}, "HISS against HSE06": {"on_each_member's_sign": {"agree": 2, "disagree": 0}, "on_each_pair's_order": {"agree": 1, "disagree": 0}, "mean_difference": 0.01, "mean_absolute_difference_as_percent_of_the_mean_size": 1.9, "mean_absolute_difference_in_changes_between_members_as_percent_of_their_mean_size": 0.0}, "r²SCAN against HSE06": {"on_each_member's_sign": {"agree": 2, "disagree": 0}, "on_each_pair's_order": {"agree": 1, "disagree": 0}, "mean_difference": 0.195, "mean_absolute_difference_as_percent_of_the_mean_size": 37.1, "mean_absolute_difference_in_changes_between_members_as_percent_of_their_mean_size": 42.9}}}, {"quantity": "the level +4/+3 with the passivant, in eV over the valence edge of the material that each member names", "methods_and_checks": [{"for": ["0%: a vacancy of N, with GaN"], "about": "Plane-wave PAW DFT, with waves that fade out about a cutoff of 510 eV and end at 561, the one k-point (¼, ¼, ¼) and 0.01 eV of Gaussian smearing. The meta-GGA r²SCAN and the screened hybrid HSE06 each relaxed all the atoms, at a fixed lattice. The learned potential PET-MAD proposed the forms. Each defect is in its lowest held charge, and a group such as OH is whole unless a note says otherwise. A layer's band edges are calculated apart, in the same functional on a k-mesh, and lined up by the potential at its inner atoms. They are the bulk material's, and lack a thin layer's confinement, though a monolayer's are those of the lone sheet. A crystal's have r²SCAN's shift from spin–orbit coupling, which nothing else has, and a glass's lie in the tails of its bands. Against 10 measured activation energies of H₂'s reaction with dangling bonds and of the H's loss, with zero-point terms, HSE06 was 0.35 eV off on average (16% of their size). That missed our marks, but beat predicting no change between like cases. The others' mean misses were: HISS 0.36 eV (17%), r²SCAN 0.39 eV (18%). At the Si and Ge of a channel, its barriers counted from H₂ in the gas were on average 0.33 eV too low (21%), and its energies to free an H atom 0.48 eV too high (18%). Some of the measured barriers count from H₂ dissolved in the oxide, which could move that first error by 0.1 eV (6%) either way. Those are all in Si, SiGe, SiC or SiO₂, and no other material's, passivant's or step's energy was checked. r²SCAN's anharmonic X–H stretches were on average 2.6% from 12 measured ones, some of them on free surfaces. That failed our check, as it did no better between like cases than predicting no change. Against 10 measured levels of dangling bonds at Si and SiC under SiO₂, HSE06 was 0.58 eV off on average (28% of the gap). That failed our check, as it did no better between like cases than predicting no change. On Si its +1/0 levels were on average 0.31 eV too low (28%), and its 0/−1 levels 0.13 eV too high (12%). On SiC those of a C adatom over a second-layer C, which may not be the measured centre, were 2.01 eV too high (62%). On the hollow site, which was tried afterwards, its +1/0 level was 0.43 eV too low (13%), and its 0/−1 level 0.92 eV too high (28%). Against 46 measured levels of main-group defects in bulk crystals, placed in the middle of such stacks' channels, HSE06 gave a value for 43, and was 0.13 eV off on average (7% of the gap). That missed our marks, but beat predicting no change between like cases. Against 24 measured levels of transition metals placed likewise, HSE06 was 0.18 eV off on average (13% of the gap). That passed our check. Against 9 measured levels in insulators, which are less surely assigned, HSE06 gave a value for 7, and was 0.54 eV off on average (8% of the insulator's calculated gap), mostly too low. That missed our marks, but beat predicting no change between like cases. Against 36 measured valence offsets at insulators, HSE06 was 0.73 eV off on average (36% of their size), mostly too low. That missed our marks, but beat predicting no change between like cases. HSE06's isotropic hyperfine couplings were a median of 22% from 9 measured ones. That missed our marks, but beat predicting no change between like cases. For Si₃N₄ on the polar faces of GaN, the HSE06 barrier for holes from amorphous Si₃N₄ into GaN, at its (0001) face, is 0.10 eV (23%) over the median of 4 laboratories' measurements, which span 1.6 eV. For Si₃N₄ on the polar faces of GaN, the HSE06 barrier for holes from GaN into amorphous Si₃N₄, at its (000-1) face, is 0.51 eV (11% of the latter layer's calculated gap) under the median of 2 laboratories' measurements. At the nitride's K centre (a dangling bond on Si with three N behind it), HSE06 had the neutral's spin on that Si, as measured, at 6 of 6 sites, and the measured negative U at 2 of 6 sites (with no value at 1). The mean of its two levels was 1.22 eV too low (27% of the gap). This is no independent check. "}, {"for": ["25%: a vacancy of N, with Al₀.₂₅Ga₀.₇₅N"], "about": "Plane-wave PAW DFT, with waves that fade out about a cutoff of 510 eV and end at 561, the one k-point (¼, ¼, ¼) and 0.01 eV of Gaussian smearing. The meta-GGA r²SCAN and the screened hybrid HSE06 each relaxed all the atoms, at a fixed lattice. The learned potential PET-MAD proposed the forms. Each defect is in its lowest held charge, and a group such as OH is whole unless a note says otherwise. A layer's band edges are calculated apart, in the same functional on a k-mesh, and lined up by the potential at its inner atoms. They are the bulk material's, and lack a thin layer's confinement, though a monolayer's are those of the lone sheet. A crystal's have r²SCAN's shift from spin–orbit coupling, which nothing else has, and a glass's lie in the tails of its bands. Against 10 measured activation energies of H₂'s reaction with dangling bonds and of the H's loss, with zero-point terms, HSE06 was 0.35 eV off on average (16% of their size). That missed our marks, but beat predicting no change between like cases. The others' mean misses were: HISS 0.36 eV (17%), r²SCAN 0.39 eV (18%). At the Si and Ge of a channel, its barriers counted from H₂ in the gas were on average 0.33 eV too low (21%), and its energies to free an H atom 0.48 eV too high (18%). Some of the measured barriers count from H₂ dissolved in the oxide, which could move that first error by 0.1 eV (6%) either way. Those are all in Si, SiGe, SiC or SiO₂, and no other material's, passivant's or step's energy was checked. r²SCAN's anharmonic X–H stretches were on average 2.6% from 12 measured ones, some of them on free surfaces. That failed our check, as it did no better between like cases than predicting no change. Against 10 measured levels of dangling bonds at Si and SiC under SiO₂, HSE06 was 0.58 eV off on average (28% of the gap). That failed our check, as it did no better between like cases than predicting no change. On Si its +1/0 levels were on average 0.31 eV too low (28%), and its 0/−1 levels 0.13 eV too high (12%). On SiC those of a C adatom over a second-layer C, which may not be the measured centre, were 2.01 eV too high (62%). On the hollow site, which was tried afterwards, its +1/0 level was 0.43 eV too low (13%), and its 0/−1 level 0.92 eV too high (28%). Against 46 measured levels of main-group defects in bulk crystals, placed in the middle of such stacks' channels, HSE06 gave a value for 43, and was 0.13 eV off on average (7% of the gap). That missed our marks, but beat predicting no change between like cases. Against 24 measured levels of transition metals placed likewise, HSE06 was 0.18 eV off on average (13% of the gap). That passed our check. Against 9 measured levels in insulators, which are less surely assigned, HSE06 gave a value for 7, and was 0.54 eV off on average (8% of the insulator's calculated gap), mostly too low. That missed our marks, but beat predicting no change between like cases. Against 36 measured valence offsets at insulators, HSE06 was 0.73 eV off on average (36% of their size), mostly too low. That missed our marks, but beat predicting no change between like cases. HSE06's isotropic hyperfine couplings were a median of 22% from 9 measured ones. That missed our marks, but beat predicting no change between like cases. For Si₃N₄ on the polar faces of Al₀.₂₅Ga₀.₇₅N, the HSE06 barrier for holes from Al₀.₂₅Ga₀.₇₅N into amorphous Si₃N₄, at its (0001) face, is 0.83 eV (19% of the latter layer's calculated gap) under one laboratory's measurement. For Si₃N₄ on the polar faces of Al₀.₂₅Ga₀.₇₅N, the HSE06 barrier for electrons from Al₀.₂₅Ga₀.₇₅N into amorphous Si₃N₄, at its (0001) face, is 0.70 eV (94%) over one laboratory's measurement. At the nitride's K centre (a dangling bond on Si with three N behind it), HSE06 had the neutral's spin on that Si, as measured, at 6 of 6 sites, and the measured negative U at 2 of 6 sites (with no value at 1). The mean of its two levels was 1.22 eV too low (27% of the gap). This is no independent check. "}], "members": [{"member": "0%: a vacancy of N, with GaN", "note": "In HSE06 these two charges are never the lowest together. In HSE06's charge +4 the passivant has left the vacancy's neighbours, and bonds only to N253. That charge's energies and levels are those of the open vacancy with the passivant beside it. In HSE06's charge +3 the passivant has left the vacancy's neighbours, and bonds only to N253. That charge's energies and levels are those of the open vacancy with the passivant beside it. In HSE06's charge +2 the passivant has left the vacancy's neighbours, and bonds only to N243. That charge's energies and levels are those of the open vacancy with the passivant beside it. In HSE06's charge +1 the passivant has left the vacancy's neighbours, and bonds only to N253. The vacancy has itself moved or spread, so that charge's energies and levels include a rearrangement. In HSE06's charge 0 the passivant has left the vacancy's neighbours, and bonds only to N253. The vacancy has itself moved or spread, so that charge's energies and levels include a rearrangement. In HSE06's charge −1 the passivant has left the vacancy's neighbours, and bonds only to N253. The vacancy has itself moved or spread, so that charge's energies and levels include a rearrangement. In HSE06's charge −2 the passivant has left the vacancy's neighbours, and bonds only to N253. The vacancy has itself moved or spread, so that charge's energies and levels include a rearrangement. Bare: In HSE06's charge −1 and −3 the form given has rebonded, so that the defect left the site at which it was made, or spread into the glass. A level to a charge that stayed includes that rearrangement, which needn't be undone when the carrier returns. With the passivant: In HSE06's charge +1, 0, −1 and −2 the form given has rebonded, so that the defect left the site at which it was made, or spread into the glass. A level to a charge that stayed includes that rearrangement, which needn't be undone when the carrier returns.", "HSE06": 0.1, "HISS": 0.5, "TASK": -0.42}, {"member": "25%: a vacancy of N, with Al₀.₂₅Ga₀.₇₅N", "note": "In HSE06 these two charges are never the lowest together. In HSE06's charge +4 the passivant has left the vacancy's neighbours, and bonds only to N242. That charge's energies and levels are those of the open vacancy with the passivant beside it. In HSE06's charge +3 the passivant has left the vacancy's neighbours, and bonds only to N253. That charge's energies and levels are those of the open vacancy with the passivant beside it. In HSE06's charge +2 the passivant has left the vacancy's neighbours, and bonds only to N243. That charge's energies and levels are those of the open vacancy with the passivant beside it. In HSE06's charge +1 the passivant has left the vacancy's neighbours, and bonds only to N253. That charge's energies and levels are those of the open vacancy with the passivant beside it. With the passivant: In charge +3 the atoms ended in different forms in HSE06 and r²SCAN, so part of their difference is one of structure.", "HSE06": 0.49, "HISS": 0.94, "TASK": -0.02, "r²SCAN": -0.02}], "agreement": {"margin": 0.05, "HISS against HSE06": {"on_each_member's_sign": {"agree": 2, "disagree": 0}, "on_each_pair's_order": {"agree": 1, "disagree": 0}, "mean_difference": 0.425, "mean_absolute_difference_as_percent_of_the_mean_size": 144.1, "mean_absolute_difference_in_changes_between_members_as_percent_of_their_mean_size": 12.8}, "TASK against HSE06": {"on_each_member's_sign": {"agree": 0, "disagree": 1, "too_close_to_tell": 1}, "on_each_pair's_order": {"agree": 1, "disagree": 0}, "mean_difference": -0.515, "mean_absolute_difference_as_percent_of_the_mean_size": 174.6, "mean_absolute_difference_in_changes_between_members_as_percent_of_their_mean_size": 2.6}}}, {"quantity": "the level +4/+2 with the passivant, in eV over the valence edge of the material that each member names", "methods_and_checks": [{"for": ["0%: a vacancy of N, with GaN"], "about": "Plane-wave PAW DFT, with waves that fade out about a cutoff of 510 eV and end at 561, the one k-point (¼, ¼, ¼) and 0.01 eV of Gaussian smearing. The meta-GGA r²SCAN and the screened hybrid HSE06 each relaxed all the atoms, at a fixed lattice. The learned potential PET-MAD proposed the forms. Each defect is in its lowest held charge, and a group such as OH is whole unless a note says otherwise. A layer's band edges are calculated apart, in the same functional on a k-mesh, and lined up by the potential at its inner atoms. They are the bulk material's, and lack a thin layer's confinement, though a monolayer's are those of the lone sheet. A crystal's have r²SCAN's shift from spin–orbit coupling, which nothing else has, and a glass's lie in the tails of its bands. Against 10 measured activation energies of H₂'s reaction with dangling bonds and of the H's loss, with zero-point terms, HSE06 was 0.35 eV off on average (16% of their size). That missed our marks, but beat predicting no change between like cases. The others' mean misses were: HISS 0.36 eV (17%), r²SCAN 0.39 eV (18%). At the Si and Ge of a channel, its barriers counted from H₂ in the gas were on average 0.33 eV too low (21%), and its energies to free an H atom 0.48 eV too high (18%). Some of the measured barriers count from H₂ dissolved in the oxide, which could move that first error by 0.1 eV (6%) either way. Those are all in Si, SiGe, SiC or SiO₂, and no other material's, passivant's or step's energy was checked. r²SCAN's anharmonic X–H stretches were on average 2.6% from 12 measured ones, some of them on free surfaces. That failed our check, as it did no better between like cases than predicting no change. Against 10 measured levels of dangling bonds at Si and SiC under SiO₂, HSE06 was 0.58 eV off on average (28% of the gap). That failed our check, as it did no better between like cases than predicting no change. On Si its +1/0 levels were on average 0.31 eV too low (28%), and its 0/−1 levels 0.13 eV too high (12%). On SiC those of a C adatom over a second-layer C, which may not be the measured centre, were 2.01 eV too high (62%). On the hollow site, which was tried afterwards, its +1/0 level was 0.43 eV too low (13%), and its 0/−1 level 0.92 eV too high (28%). Against 46 measured levels of main-group defects in bulk crystals, placed in the middle of such stacks' channels, HSE06 gave a value for 43, and was 0.13 eV off on average (7% of the gap). That missed our marks, but beat predicting no change between like cases. Against 24 measured levels of transition metals placed likewise, HSE06 was 0.18 eV off on average (13% of the gap). That passed our check. Against 9 measured levels in insulators, which are less surely assigned, HSE06 gave a value for 7, and was 0.54 eV off on average (8% of the insulator's calculated gap), mostly too low. That missed our marks, but beat predicting no change between like cases. Against 36 measured valence offsets at insulators, HSE06 was 0.73 eV off on average (36% of their size), mostly too low. That missed our marks, but beat predicting no change between like cases. HSE06's isotropic hyperfine couplings were a median of 22% from 9 measured ones. That missed our marks, but beat predicting no change between like cases. For Si₃N₄ on the polar faces of GaN, the HSE06 barrier for holes from amorphous Si₃N₄ into GaN, at its (0001) face, is 0.10 eV (23%) over the median of 4 laboratories' measurements, which span 1.6 eV. For Si₃N₄ on the polar faces of GaN, the HSE06 barrier for holes from GaN into amorphous Si₃N₄, at its (000-1) face, is 0.51 eV (11% of the latter layer's calculated gap) under the median of 2 laboratories' measurements. At the nitride's K centre (a dangling bond on Si with three N behind it), HSE06 had the neutral's spin on that Si, as measured, at 6 of 6 sites, and the measured negative U at 2 of 6 sites (with no value at 1). The mean of its two levels was 1.22 eV too low (27% of the gap). This is no independent check. "}, {"for": ["25%: a vacancy of N, with Al₀.₂₅Ga₀.₇₅N"], "about": "Plane-wave PAW DFT, with waves that fade out about a cutoff of 510 eV and end at 561, the one k-point (¼, ¼, ¼) and 0.01 eV of Gaussian smearing. The meta-GGA r²SCAN and the screened hybrid HSE06 each relaxed all the atoms, at a fixed lattice. The learned potential PET-MAD proposed the forms. Each defect is in its lowest held charge, and a group such as OH is whole unless a note says otherwise. A layer's band edges are calculated apart, in the same functional on a k-mesh, and lined up by the potential at its inner atoms. They are the bulk material's, and lack a thin layer's confinement, though a monolayer's are those of the lone sheet. A crystal's have r²SCAN's shift from spin–orbit coupling, which nothing else has, and a glass's lie in the tails of its bands. Against 10 measured activation energies of H₂'s reaction with dangling bonds and of the H's loss, with zero-point terms, HSE06 was 0.35 eV off on average (16% of their size). That missed our marks, but beat predicting no change between like cases. The others' mean misses were: HISS 0.36 eV (17%), r²SCAN 0.39 eV (18%). At the Si and Ge of a channel, its barriers counted from H₂ in the gas were on average 0.33 eV too low (21%), and its energies to free an H atom 0.48 eV too high (18%). Some of the measured barriers count from H₂ dissolved in the oxide, which could move that first error by 0.1 eV (6%) either way. Those are all in Si, SiGe, SiC or SiO₂, and no other material's, passivant's or step's energy was checked. r²SCAN's anharmonic X–H stretches were on average 2.6% from 12 measured ones, some of them on free surfaces. That failed our check, as it did no better between like cases than predicting no change. Against 10 measured levels of dangling bonds at Si and SiC under SiO₂, HSE06 was 0.58 eV off on average (28% of the gap). That failed our check, as it did no better between like cases than predicting no change. On Si its +1/0 levels were on average 0.31 eV too low (28%), and its 0/−1 levels 0.13 eV too high (12%). On SiC those of a C adatom over a second-layer C, which may not be the measured centre, were 2.01 eV too high (62%). On the hollow site, which was tried afterwards, its +1/0 level was 0.43 eV too low (13%), and its 0/−1 level 0.92 eV too high (28%). Against 46 measured levels of main-group defects in bulk crystals, placed in the middle of such stacks' channels, HSE06 gave a value for 43, and was 0.13 eV off on average (7% of the gap). That missed our marks, but beat predicting no change between like cases. Against 24 measured levels of transition metals placed likewise, HSE06 was 0.18 eV off on average (13% of the gap). That passed our check. Against 9 measured levels in insulators, which are less surely assigned, HSE06 gave a value for 7, and was 0.54 eV off on average (8% of the insulator's calculated gap), mostly too low. That missed our marks, but beat predicting no change between like cases. Against 36 measured valence offsets at insulators, HSE06 was 0.73 eV off on average (36% of their size), mostly too low. That missed our marks, but beat predicting no change between like cases. HSE06's isotropic hyperfine couplings were a median of 22% from 9 measured ones. That missed our marks, but beat predicting no change between like cases. For Si₃N₄ on the polar faces of Al₀.₂₅Ga₀.₇₅N, the HSE06 barrier for holes from Al₀.₂₅Ga₀.₇₅N into amorphous Si₃N₄, at its (0001) face, is 0.83 eV (19% of the latter layer's calculated gap) under one laboratory's measurement. For Si₃N₄ on the polar faces of Al₀.₂₅Ga₀.₇₅N, the HSE06 barrier for electrons from Al₀.₂₅Ga₀.₇₅N into amorphous Si₃N₄, at its (0001) face, is 0.70 eV (94%) over one laboratory's measurement. At the nitride's K centre (a dangling bond on Si with three N behind it), HSE06 had the neutral's spin on that Si, as measured, at 6 of 6 sites, and the measured negative U at 2 of 6 sites (with no value at 1). The mean of its two levels was 1.22 eV too low (27% of the gap). This is no independent check. "}], "members": [{"member": "0%: a vacancy of N, with GaN", "note": "In HSE06's charge +4 the passivant has left the vacancy's neighbours, and bonds only to N253. That charge's energies and levels are those of the open vacancy with the passivant beside it. In HSE06's charge +3 the passivant has left the vacancy's neighbours, and bonds only to N253. That charge's energies and levels are those of the open vacancy with the passivant beside it. In HSE06's charge +2 the passivant has left the vacancy's neighbours, and bonds only to N243. That charge's energies and levels are those of the open vacancy with the passivant beside it. In HSE06's charge +1 the passivant has left the vacancy's neighbours, and bonds only to N253. The vacancy has itself moved or spread, so that charge's energies and levels include a rearrangement. In HSE06's charge 0 the passivant has left the vacancy's neighbours, and bonds only to N253. The vacancy has itself moved or spread, so that charge's energies and levels include a rearrangement. In HSE06's charge −1 the passivant has left the vacancy's neighbours, and bonds only to N253. The vacancy has itself moved or spread, so that charge's energies and levels include a rearrangement. In HSE06's charge −2 the passivant has left the vacancy's neighbours, and bonds only to N253. The vacancy has itself moved or spread, so that charge's energies and levels include a rearrangement. Bare: In HSE06's charge −1 and −3 the form given has rebonded, so that the defect left the site at which it was made, or spread into the glass. A level to a charge that stayed includes that rearrangement, which needn't be undone when the carrier returns. With the passivant: In HSE06's charge +1, 0, −1 and −2 the form given has rebonded, so that the defect left the site at which it was made, or spread into the glass. A level to a charge that stayed includes that rearrangement, which needn't be undone when the carrier returns.", "HSE06": 0.0, "HISS": 0.41, "TASK": -0.53}, {"member": "25%: a vacancy of N, with Al₀.₂₅Ga₀.₇₅N", "note": "In HSE06's charge +4 the passivant has left the vacancy's neighbours, and bonds only to N242. That charge's energies and levels are those of the open vacancy with the passivant beside it. In HSE06's charge +3 the passivant has left the vacancy's neighbours, and bonds only to N253. That charge's energies and levels are those of the open vacancy with the passivant beside it. In HSE06's charge +2 the passivant has left the vacancy's neighbours, and bonds only to N243. That charge's energies and levels are those of the open vacancy with the passivant beside it. In HSE06's charge +1 the passivant has left the vacancy's neighbours, and bonds only to N253. That charge's energies and levels are those of the open vacancy with the passivant beside it. With the passivant: In charge +3 the atoms ended in different forms in HSE06 and r²SCAN, so part of their difference is one of structure.", "HSE06": 0.29, "HISS": 0.73, "TASK": -0.24, "r²SCAN": -0.26}], "agreement": {"margin": 0.05, "HISS against HSE06": {"on_each_member's_sign": {"agree": 1, "disagree": 0, "too_close_to_tell": 1}, "on_each_pair's_order": {"agree": 1, "disagree": 0}, "mean_difference": 0.425, "mean_absolute_difference_as_percent_of_the_mean_size": 293.1, "mean_absolute_difference_in_changes_between_members_as_percent_of_their_mean_size": 10.3}, "TASK against HSE06": {"on_each_member's_sign": {"agree": 0, "disagree": 1, "too_close_to_tell": 1}, "on_each_pair's_order": {"agree": 1, "disagree": 0}, "mean_difference": -0.53, "mean_absolute_difference_as_percent_of_the_mean_size": 365.5, "mean_absolute_difference_in_changes_between_members_as_percent_of_their_mean_size": 0.0}}}, {"quantity": "the level +3/+2 with the passivant, in eV over the valence edge of the material that each member names", "methods_and_checks": [{"for": ["0%: a vacancy of N, with GaN"], "about": "Plane-wave PAW DFT, with waves that fade out about a cutoff of 510 eV and end at 561, the one k-point (¼, ¼, ¼) and 0.01 eV of Gaussian smearing. The meta-GGA r²SCAN and the screened hybrid HSE06 each relaxed all the atoms, at a fixed lattice. The learned potential PET-MAD proposed the forms. Each defect is in its lowest held charge, and a group such as OH is whole unless a note says otherwise. A layer's band edges are calculated apart, in the same functional on a k-mesh, and lined up by the potential at its inner atoms. They are the bulk material's, and lack a thin layer's confinement, though a monolayer's are those of the lone sheet. A crystal's have r²SCAN's shift from spin–orbit coupling, which nothing else has, and a glass's lie in the tails of its bands. Against 10 measured activation energies of H₂'s reaction with dangling bonds and of the H's loss, with zero-point terms, HSE06 was 0.35 eV off on average (16% of their size). That missed our marks, but beat predicting no change between like cases. The others' mean misses were: HISS 0.36 eV (17%), r²SCAN 0.39 eV (18%). At the Si and Ge of a channel, its barriers counted from H₂ in the gas were on average 0.33 eV too low (21%), and its energies to free an H atom 0.48 eV too high (18%). Some of the measured barriers count from H₂ dissolved in the oxide, which could move that first error by 0.1 eV (6%) either way. Those are all in Si, SiGe, SiC or SiO₂, and no other material's, passivant's or step's energy was checked. r²SCAN's anharmonic X–H stretches were on average 2.6% from 12 measured ones, some of them on free surfaces. That failed our check, as it did no better between like cases than predicting no change. Against 10 measured levels of dangling bonds at Si and SiC under SiO₂, HSE06 was 0.58 eV off on average (28% of the gap). That failed our check, as it did no better between like cases than predicting no change. On Si its +1/0 levels were on average 0.31 eV too low (28%), and its 0/−1 levels 0.13 eV too high (12%). On SiC those of a C adatom over a second-layer C, which may not be the measured centre, were 2.01 eV too high (62%). On the hollow site, which was tried afterwards, its +1/0 level was 0.43 eV too low (13%), and its 0/−1 level 0.92 eV too high (28%). Against 46 measured levels of main-group defects in bulk crystals, placed in the middle of such stacks' channels, HSE06 gave a value for 43, and was 0.13 eV off on average (7% of the gap). That missed our marks, but beat predicting no change between like cases. Against 24 measured levels of transition metals placed likewise, HSE06 was 0.18 eV off on average (13% of the gap). That passed our check. Against 9 measured levels in insulators, which are less surely assigned, HSE06 gave a value for 7, and was 0.54 eV off on average (8% of the insulator's calculated gap), mostly too low. That missed our marks, but beat predicting no change between like cases. Against 36 measured valence offsets at insulators, HSE06 was 0.73 eV off on average (36% of their size), mostly too low. That missed our marks, but beat predicting no change between like cases. HSE06's isotropic hyperfine couplings were a median of 22% from 9 measured ones. That missed our marks, but beat predicting no change between like cases. For Si₃N₄ on the polar faces of GaN, the HSE06 barrier for holes from amorphous Si₃N₄ into GaN, at its (0001) face, is 0.10 eV (23%) over the median of 4 laboratories' measurements, which span 1.6 eV. For Si₃N₄ on the polar faces of GaN, the HSE06 barrier for holes from GaN into amorphous Si₃N₄, at its (000-1) face, is 0.51 eV (11% of the latter layer's calculated gap) under the median of 2 laboratories' measurements. At the nitride's K centre (a dangling bond on Si with three N behind it), HSE06 had the neutral's spin on that Si, as measured, at 6 of 6 sites, and the measured negative U at 2 of 6 sites (with no value at 1). The mean of its two levels was 1.22 eV too low (27% of the gap). This is no independent check. "}, {"for": ["25%: a vacancy of N, with Al₀.₂₅Ga₀.₇₅N"], "about": "Plane-wave PAW DFT, with waves that fade out about a cutoff of 510 eV and end at 561, the one k-point (¼, ¼, ¼) and 0.01 eV of Gaussian smearing. The meta-GGA r²SCAN and the screened hybrid HSE06 each relaxed all the atoms, at a fixed lattice. The learned potential PET-MAD proposed the forms. Each defect is in its lowest held charge, and a group such as OH is whole unless a note says otherwise. A layer's band edges are calculated apart, in the same functional on a k-mesh, and lined up by the potential at its inner atoms. They are the bulk material's, and lack a thin layer's confinement, though a monolayer's are those of the lone sheet. A crystal's have r²SCAN's shift from spin–orbit coupling, which nothing else has, and a glass's lie in the tails of its bands. Against 10 measured activation energies of H₂'s reaction with dangling bonds and of the H's loss, with zero-point terms, HSE06 was 0.35 eV off on average (16% of their size). That missed our marks, but beat predicting no change between like cases. The others' mean misses were: HISS 0.36 eV (17%), r²SCAN 0.39 eV (18%). At the Si and Ge of a channel, its barriers counted from H₂ in the gas were on average 0.33 eV too low (21%), and its energies to free an H atom 0.48 eV too high (18%). Some of the measured barriers count from H₂ dissolved in the oxide, which could move that first error by 0.1 eV (6%) either way. Those are all in Si, SiGe, SiC or SiO₂, and no other material's, passivant's or step's energy was checked. r²SCAN's anharmonic X–H stretches were on average 2.6% from 12 measured ones, some of them on free surfaces. That failed our check, as it did no better between like cases than predicting no change. Against 10 measured levels of dangling bonds at Si and SiC under SiO₂, HSE06 was 0.58 eV off on average (28% of the gap). That failed our check, as it did no better between like cases than predicting no change. On Si its +1/0 levels were on average 0.31 eV too low (28%), and its 0/−1 levels 0.13 eV too high (12%). On SiC those of a C adatom over a second-layer C, which may not be the measured centre, were 2.01 eV too high (62%). On the hollow site, which was tried afterwards, its +1/0 level was 0.43 eV too low (13%), and its 0/−1 level 0.92 eV too high (28%). Against 46 measured levels of main-group defects in bulk crystals, placed in the middle of such stacks' channels, HSE06 gave a value for 43, and was 0.13 eV off on average (7% of the gap). That missed our marks, but beat predicting no change between like cases. Against 24 measured levels of transition metals placed likewise, HSE06 was 0.18 eV off on average (13% of the gap). That passed our check. Against 9 measured levels in insulators, which are less surely assigned, HSE06 gave a value for 7, and was 0.54 eV off on average (8% of the insulator's calculated gap), mostly too low. That missed our marks, but beat predicting no change between like cases. Against 36 measured valence offsets at insulators, HSE06 was 0.73 eV off on average (36% of their size), mostly too low. That missed our marks, but beat predicting no change between like cases. HSE06's isotropic hyperfine couplings were a median of 22% from 9 measured ones. That missed our marks, but beat predicting no change between like cases. For Si₃N₄ on the polar faces of Al₀.₂₅Ga₀.₇₅N, the HSE06 barrier for holes from Al₀.₂₅Ga₀.₇₅N into amorphous Si₃N₄, at its (0001) face, is 0.83 eV (19% of the latter layer's calculated gap) under one laboratory's measurement. For Si₃N₄ on the polar faces of Al₀.₂₅Ga₀.₇₅N, the HSE06 barrier for electrons from Al₀.₂₅Ga₀.₇₅N into amorphous Si₃N₄, at its (0001) face, is 0.70 eV (94%) over one laboratory's measurement. At the nitride's K centre (a dangling bond on Si with three N behind it), HSE06 had the neutral's spin on that Si, as measured, at 6 of 6 sites, and the measured negative U at 2 of 6 sites (with no value at 1). The mean of its two levels was 1.22 eV too low (27% of the gap). This is no independent check. "}], "members": [{"member": "0%: a vacancy of N, with GaN", "note": "In HSE06 these two charges are never the lowest together. In HSE06's charge +4 the passivant has left the vacancy's neighbours, and bonds only to N253. That charge's energies and levels are those of the open vacancy with the passivant beside it. In HSE06's charge +3 the passivant has left the vacancy's neighbours, and bonds only to N253. That charge's energies and levels are those of the open vacancy with the passivant beside it. In HSE06's charge +2 the passivant has left the vacancy's neighbours, and bonds only to N243. That charge's energies and levels are those of the open vacancy with the passivant beside it. In HSE06's charge +1 the passivant has left the vacancy's neighbours, and bonds only to N253. The vacancy has itself moved or spread, so that charge's energies and levels include a rearrangement. In HSE06's charge 0 the passivant has left the vacancy's neighbours, and bonds only to N253. The vacancy has itself moved or spread, so that charge's energies and levels include a rearrangement. In HSE06's charge −1 the passivant has left the vacancy's neighbours, and bonds only to N253. The vacancy has itself moved or spread, so that charge's energies and levels include a rearrangement. In HSE06's charge −2 the passivant has left the vacancy's neighbours, and bonds only to N253. The vacancy has itself moved or spread, so that charge's energies and levels include a rearrangement. Bare: In HSE06's charge −1 and −3 the form given has rebonded, so that the defect left the site at which it was made, or spread into the glass. A level to a charge that stayed includes that rearrangement, which needn't be undone when the carrier returns. With the passivant: In HSE06's charge +1, 0, −1 and −2 the form given has rebonded, so that the defect left the site at which it was made, or spread into the glass. A level to a charge that stayed includes that rearrangement, which needn't be undone when the carrier returns.", "HSE06": -0.1, "HISS": 0.32, "TASK": -0.64}, {"member": "25%: a vacancy of N, with Al₀.₂₅Ga₀.₇₅N", "note": "In HSE06 these two charges are never the lowest together. In HSE06's charge +4 the passivant has left the vacancy's neighbours, and bonds only to N242. That charge's energies and levels are those of the open vacancy with the passivant beside it. In HSE06's charge +3 the passivant has left the vacancy's neighbours, and bonds only to N253. That charge's energies and levels are those of the open vacancy with the passivant beside it. In HSE06's charge +2 the passivant has left the vacancy's neighbours, and bonds only to N243. That charge's energies and levels are those of the open vacancy with the passivant beside it. In HSE06's charge +1 the passivant has left the vacancy's neighbours, and bonds only to N253. That charge's energies and levels are those of the open vacancy with the passivant beside it. With the passivant: In charge +3 the atoms ended in different forms in HSE06 and r²SCAN, so part of their difference is one of structure.", "HSE06": 0.09, "HISS": 0.53, "TASK": -0.46, "r²SCAN": -0.5}], "agreement": {"margin": 0.05, "HISS against HSE06": {"on_each_member's_sign": {"agree": 1, "disagree": 1}, "on_each_pair's_order": {"agree": 1, "disagree": 0}, "mean_difference": 0.43, "mean_absolute_difference_as_percent_of_the_mean_size": 452.6, "mean_absolute_difference_in_changes_between_members_as_percent_of_their_mean_size": 10.5}, "TASK against HSE06": {"on_each_member's_sign": {"agree": 1, "disagree": 1}, "on_each_pair's_order": {"agree": 1, "disagree": 0}, "mean_difference": -0.545, "mean_absolute_difference_as_percent_of_the_mean_size": 573.7, "mean_absolute_difference_in_changes_between_members_as_percent_of_their_mean_size": 5.3}}}, {"quantity": "the level +2/+1 with the passivant, in eV over the valence edge of the material that each member names", "methods_and_checks": [{"for": ["0%: a vacancy of N, with GaN"], "about": "Plane-wave PAW DFT, with waves that fade out about a cutoff of 510 eV and end at 561, the one k-point (¼, ¼, ¼) and 0.01 eV of Gaussian smearing. The meta-GGA r²SCAN and the screened hybrid HSE06 each relaxed all the atoms, at a fixed lattice. The learned potential PET-MAD proposed the forms. Each defect is in its lowest held charge, and a group such as OH is whole unless a note says otherwise. A layer's band edges are calculated apart, in the same functional on a k-mesh, and lined up by the potential at its inner atoms. They are the bulk material's, and lack a thin layer's confinement, though a monolayer's are those of the lone sheet. A crystal's have r²SCAN's shift from spin–orbit coupling, which nothing else has, and a glass's lie in the tails of its bands. Against 10 measured activation energies of H₂'s reaction with dangling bonds and of the H's loss, with zero-point terms, HSE06 was 0.35 eV off on average (16% of their size). That missed our marks, but beat predicting no change between like cases. The others' mean misses were: HISS 0.36 eV (17%), r²SCAN 0.39 eV (18%). At the Si and Ge of a channel, its barriers counted from H₂ in the gas were on average 0.33 eV too low (21%), and its energies to free an H atom 0.48 eV too high (18%). Some of the measured barriers count from H₂ dissolved in the oxide, which could move that first error by 0.1 eV (6%) either way. Those are all in Si, SiGe, SiC or SiO₂, and no other material's, passivant's or step's energy was checked. r²SCAN's anharmonic X–H stretches were on average 2.6% from 12 measured ones, some of them on free surfaces. That failed our check, as it did no better between like cases than predicting no change. Against 10 measured levels of dangling bonds at Si and SiC under SiO₂, HSE06 was 0.58 eV off on average (28% of the gap). That failed our check, as it did no better between like cases than predicting no change. On Si its +1/0 levels were on average 0.31 eV too low (28%), and its 0/−1 levels 0.13 eV too high (12%). On SiC those of a C adatom over a second-layer C, which may not be the measured centre, were 2.01 eV too high (62%). On the hollow site, which was tried afterwards, its +1/0 level was 0.43 eV too low (13%), and its 0/−1 level 0.92 eV too high (28%). Against 46 measured levels of main-group defects in bulk crystals, placed in the middle of such stacks' channels, HSE06 gave a value for 43, and was 0.13 eV off on average (7% of the gap). That missed our marks, but beat predicting no change between like cases. Against 24 measured levels of transition metals placed likewise, HSE06 was 0.18 eV off on average (13% of the gap). That passed our check. Against 9 measured levels in insulators, which are less surely assigned, HSE06 gave a value for 7, and was 0.54 eV off on average (8% of the insulator's calculated gap), mostly too low. That missed our marks, but beat predicting no change between like cases. Against 36 measured valence offsets at insulators, HSE06 was 0.73 eV off on average (36% of their size), mostly too low. That missed our marks, but beat predicting no change between like cases. HSE06's isotropic hyperfine couplings were a median of 22% from 9 measured ones. That missed our marks, but beat predicting no change between like cases. For Si₃N₄ on the polar faces of GaN, the HSE06 barrier for holes from amorphous Si₃N₄ into GaN, at its (0001) face, is 0.10 eV (23%) over the median of 4 laboratories' measurements, which span 1.6 eV. For Si₃N₄ on the polar faces of GaN, the HSE06 barrier for holes from GaN into amorphous Si₃N₄, at its (000-1) face, is 0.51 eV (11% of the latter layer's calculated gap) under the median of 2 laboratories' measurements. At the nitride's K centre (a dangling bond on Si with three N behind it), HSE06 had the neutral's spin on that Si, as measured, at 6 of 6 sites, and the measured negative U at 2 of 6 sites (with no value at 1). The mean of its two levels was 1.22 eV too low (27% of the gap). This is no independent check. "}, {"for": ["25%: a vacancy of N, with Al₀.₂₅Ga₀.₇₅N"], "about": "Plane-wave PAW DFT, with waves that fade out about a cutoff of 510 eV and end at 561, the one k-point (¼, ¼, ¼) and 0.01 eV of Gaussian smearing. The meta-GGA r²SCAN and the screened hybrid HSE06 each relaxed all the atoms, at a fixed lattice. The learned potential PET-MAD proposed the forms. Each defect is in its lowest held charge, and a group such as OH is whole unless a note says otherwise. A layer's band edges are calculated apart, in the same functional on a k-mesh, and lined up by the potential at its inner atoms. They are the bulk material's, and lack a thin layer's confinement, though a monolayer's are those of the lone sheet. A crystal's have r²SCAN's shift from spin–orbit coupling, which nothing else has, and a glass's lie in the tails of its bands. Against 10 measured activation energies of H₂'s reaction with dangling bonds and of the H's loss, with zero-point terms, HSE06 was 0.35 eV off on average (16% of their size). That missed our marks, but beat predicting no change between like cases. The others' mean misses were: HISS 0.36 eV (17%), r²SCAN 0.39 eV (18%). At the Si and Ge of a channel, its barriers counted from H₂ in the gas were on average 0.33 eV too low (21%), and its energies to free an H atom 0.48 eV too high (18%). Some of the measured barriers count from H₂ dissolved in the oxide, which could move that first error by 0.1 eV (6%) either way. Those are all in Si, SiGe, SiC or SiO₂, and no other material's, passivant's or step's energy was checked. r²SCAN's anharmonic X–H stretches were on average 2.6% from 12 measured ones, some of them on free surfaces. That failed our check, as it did no better between like cases than predicting no change. Against 10 measured levels of dangling bonds at Si and SiC under SiO₂, HSE06 was 0.58 eV off on average (28% of the gap). That failed our check, as it did no better between like cases than predicting no change. On Si its +1/0 levels were on average 0.31 eV too low (28%), and its 0/−1 levels 0.13 eV too high (12%). On SiC those of a C adatom over a second-layer C, which may not be the measured centre, were 2.01 eV too high (62%). On the hollow site, which was tried afterwards, its +1/0 level was 0.43 eV too low (13%), and its 0/−1 level 0.92 eV too high (28%). Against 46 measured levels of main-group defects in bulk crystals, placed in the middle of such stacks' channels, HSE06 gave a value for 43, and was 0.13 eV off on average (7% of the gap). That missed our marks, but beat predicting no change between like cases. Against 24 measured levels of transition metals placed likewise, HSE06 was 0.18 eV off on average (13% of the gap). That passed our check. Against 9 measured levels in insulators, which are less surely assigned, HSE06 gave a value for 7, and was 0.54 eV off on average (8% of the insulator's calculated gap), mostly too low. That missed our marks, but beat predicting no change between like cases. Against 36 measured valence offsets at insulators, HSE06 was 0.73 eV off on average (36% of their size), mostly too low. That missed our marks, but beat predicting no change between like cases. HSE06's isotropic hyperfine couplings were a median of 22% from 9 measured ones. That missed our marks, but beat predicting no change between like cases. For Si₃N₄ on the polar faces of Al₀.₂₅Ga₀.₇₅N, the HSE06 barrier for holes from Al₀.₂₅Ga₀.₇₅N into amorphous Si₃N₄, at its (0001) face, is 0.83 eV (19% of the latter layer's calculated gap) under one laboratory's measurement. For Si₃N₄ on the polar faces of Al₀.₂₅Ga₀.₇₅N, the HSE06 barrier for electrons from Al₀.₂₅Ga₀.₇₅N into amorphous Si₃N₄, at its (0001) face, is 0.70 eV (94%) over one laboratory's measurement. At the nitride's K centre (a dangling bond on Si with three N behind it), HSE06 had the neutral's spin on that Si, as measured, at 6 of 6 sites, and the measured negative U at 2 of 6 sites (with no value at 1). The mean of its two levels was 1.22 eV too low (27% of the gap). This is no independent check. "}], "members": [{"member": "0%: a vacancy of N, with GaN", "note": "In HSE06's charge +4 the passivant has left the vacancy's neighbours, and bonds only to N253. That charge's energies and levels are those of the open vacancy with the passivant beside it. In HSE06's charge +3 the passivant has left the vacancy's neighbours, and bonds only to N253. That charge's energies and levels are those of the open vacancy with the passivant beside it. In HSE06's charge +2 the passivant has left the vacancy's neighbours, and bonds only to N243. That charge's energies and levels are those of the open vacancy with the passivant beside it. In HSE06's charge +1 the passivant has left the vacancy's neighbours, and bonds only to N253. The vacancy has itself moved or spread, so that charge's energies and levels include a rearrangement. In HSE06's charge 0 the passivant has left the vacancy's neighbours, and bonds only to N253. The vacancy has itself moved or spread, so that charge's energies and levels include a rearrangement. In HSE06's charge −1 the passivant has left the vacancy's neighbours, and bonds only to N253. The vacancy has itself moved or spread, so that charge's energies and levels include a rearrangement. In HSE06's charge −2 the passivant has left the vacancy's neighbours, and bonds only to N253. The vacancy has itself moved or spread, so that charge's energies and levels include a rearrangement. Bare: In HSE06's charge −1 and −3 the form given has rebonded, so that the defect left the site at which it was made, or spread into the glass. A level to a charge that stayed includes that rearrangement, which needn't be undone when the carrier returns. With the passivant: In HSE06's charge +1, 0, −1 and −2 the form given has rebonded, so that the defect left the site at which it was made, or spread into the glass. A level to a charge that stayed includes that rearrangement, which needn't be undone when the carrier returns.", "HSE06": 1.99, "HISS": 2.31, "TASK": 1.6, "r²SCAN": 1.35}, {"member": "25%: a vacancy of N, with Al₀.₂₅Ga₀.₇₅N", "note": "In HSE06's charge +4 the passivant has left the vacancy's neighbours, and bonds only to N242. That charge's energies and levels are those of the open vacancy with the passivant beside it. In HSE06's charge +3 the passivant has left the vacancy's neighbours, and bonds only to N253. That charge's energies and levels are those of the open vacancy with the passivant beside it. In HSE06's charge +2 the passivant has left the vacancy's neighbours, and bonds only to N243. That charge's energies and levels are those of the open vacancy with the passivant beside it. In HSE06's charge +1 the passivant has left the vacancy's neighbours, and bonds only to N253. That charge's energies and levels are those of the open vacancy with the passivant beside it. With the passivant: In charge +3 the atoms ended in different forms in HSE06 and r²SCAN, so part of their difference is one of structure.", "HSE06": 2.76, "HISS": 3.25, "TASK": 2.28, "r²SCAN": 2.09}], "agreement": {"margin": 0.05, "HISS against HSE06": {"on_each_member's_sign": {"agree": 2, "disagree": 0}, "on_each_pair's_order": {"agree": 1, "disagree": 0}, "mean_difference": 0.405, "mean_absolute_difference_as_percent_of_the_mean_size": 17.1, "mean_absolute_difference_in_changes_between_members_as_percent_of_their_mean_size": 22.1}, "TASK against HSE06": {"on_each_member's_sign": {"agree": 2, "disagree": 0}, "on_each_pair's_order": {"agree": 1, "disagree": 0}, "mean_difference": -0.435, "mean_absolute_difference_as_percent_of_the_mean_size": 18.3, "mean_absolute_difference_in_changes_between_members_as_percent_of_their_mean_size": 11.7}, "r²SCAN against HSE06": {"on_each_member's_sign": {"agree": 2, "disagree": 0}, "on_each_pair's_order": {"agree": 1, "disagree": 0}, "mean_difference": -0.655, "mean_absolute_difference_as_percent_of_the_mean_size": 27.6, "mean_absolute_difference_in_changes_between_members_as_percent_of_their_mean_size": 3.9}}}, {"quantity": "the level +1/0 with the passivant, in eV over the valence edge of the material that each member names", "methods_and_checks": [{"for": ["0%: a vacancy of N, with GaN"], "about": "Plane-wave PAW DFT, with waves that fade out about a cutoff of 510 eV and end at 561, the one k-point (¼, ¼, ¼) and 0.01 eV of Gaussian smearing. The meta-GGA r²SCAN and the screened hybrid HSE06 each relaxed all the atoms, at a fixed lattice. The learned potential PET-MAD proposed the forms. Each defect is in its lowest held charge, and a group such as OH is whole unless a note says otherwise. A layer's band edges are calculated apart, in the same functional on a k-mesh, and lined up by the potential at its inner atoms. They are the bulk material's, and lack a thin layer's confinement, though a monolayer's are those of the lone sheet. A crystal's have r²SCAN's shift from spin–orbit coupling, which nothing else has, and a glass's lie in the tails of its bands. Against 10 measured activation energies of H₂'s reaction with dangling bonds and of the H's loss, with zero-point terms, HSE06 was 0.35 eV off on average (16% of their size). That missed our marks, but beat predicting no change between like cases. The others' mean misses were: HISS 0.36 eV (17%), r²SCAN 0.39 eV (18%). At the Si and Ge of a channel, its barriers counted from H₂ in the gas were on average 0.33 eV too low (21%), and its energies to free an H atom 0.48 eV too high (18%). Some of the measured barriers count from H₂ dissolved in the oxide, which could move that first error by 0.1 eV (6%) either way. Those are all in Si, SiGe, SiC or SiO₂, and no other material's, passivant's or step's energy was checked. r²SCAN's anharmonic X–H stretches were on average 2.6% from 12 measured ones, some of them on free surfaces. That failed our check, as it did no better between like cases than predicting no change. Against 10 measured levels of dangling bonds at Si and SiC under SiO₂, HSE06 was 0.58 eV off on average (28% of the gap). That failed our check, as it did no better between like cases than predicting no change. On Si its +1/0 levels were on average 0.31 eV too low (28%), and its 0/−1 levels 0.13 eV too high (12%). On SiC those of a C adatom over a second-layer C, which may not be the measured centre, were 2.01 eV too high (62%). On the hollow site, which was tried afterwards, its +1/0 level was 0.43 eV too low (13%), and its 0/−1 level 0.92 eV too high (28%). Against 46 measured levels of main-group defects in bulk crystals, placed in the middle of such stacks' channels, HSE06 gave a value for 43, and was 0.13 eV off on average (7% of the gap). That missed our marks, but beat predicting no change between like cases. Against 24 measured levels of transition metals placed likewise, HSE06 was 0.18 eV off on average (13% of the gap). That passed our check. Against 9 measured levels in insulators, which are less surely assigned, HSE06 gave a value for 7, and was 0.54 eV off on average (8% of the insulator's calculated gap), mostly too low. That missed our marks, but beat predicting no change between like cases. Against 36 measured valence offsets at insulators, HSE06 was 0.73 eV off on average (36% of their size), mostly too low. That missed our marks, but beat predicting no change between like cases. HSE06's isotropic hyperfine couplings were a median of 22% from 9 measured ones. That missed our marks, but beat predicting no change between like cases. For Si₃N₄ on the polar faces of GaN, the HSE06 barrier for holes from amorphous Si₃N₄ into GaN, at its (0001) face, is 0.10 eV (23%) over the median of 4 laboratories' measurements, which span 1.6 eV. For Si₃N₄ on the polar faces of GaN, the HSE06 barrier for holes from GaN into amorphous Si₃N₄, at its (000-1) face, is 0.51 eV (11% of the latter layer's calculated gap) under the median of 2 laboratories' measurements. At the nitride's K centre (a dangling bond on Si with three N behind it), HSE06 had the neutral's spin on that Si, as measured, at 6 of 6 sites, and the measured negative U at 2 of 6 sites (with no value at 1). The mean of its two levels was 1.22 eV too low (27% of the gap). This is no independent check. "}, {"for": ["25%: a vacancy of N, with Al₀.₂₅Ga₀.₇₅N"], "about": "Plane-wave PAW DFT, with waves that fade out about a cutoff of 510 eV and end at 561, the one k-point (¼, ¼, ¼) and 0.01 eV of Gaussian smearing. The meta-GGA r²SCAN and the screened hybrid HSE06 each relaxed all the atoms, at a fixed lattice. The learned potential PET-MAD proposed the forms. Each defect is in its lowest held charge, and a group such as OH is whole unless a note says otherwise. A layer's band edges are calculated apart, in the same functional on a k-mesh, and lined up by the potential at its inner atoms. They are the bulk material's, and lack a thin layer's confinement, though a monolayer's are those of the lone sheet. A crystal's have r²SCAN's shift from spin–orbit coupling, which nothing else has, and a glass's lie in the tails of its bands. Against 10 measured activation energies of H₂'s reaction with dangling bonds and of the H's loss, with zero-point terms, HSE06 was 0.35 eV off on average (16% of their size). That missed our marks, but beat predicting no change between like cases. The others' mean misses were: HISS 0.36 eV (17%), r²SCAN 0.39 eV (18%). At the Si and Ge of a channel, its barriers counted from H₂ in the gas were on average 0.33 eV too low (21%), and its energies to free an H atom 0.48 eV too high (18%). Some of the measured barriers count from H₂ dissolved in the oxide, which could move that first error by 0.1 eV (6%) either way. Those are all in Si, SiGe, SiC or SiO₂, and no other material's, passivant's or step's energy was checked. r²SCAN's anharmonic X–H stretches were on average 2.6% from 12 measured ones, some of them on free surfaces. That failed our check, as it did no better between like cases than predicting no change. Against 10 measured levels of dangling bonds at Si and SiC under SiO₂, HSE06 was 0.58 eV off on average (28% of the gap). That failed our check, as it did no better between like cases than predicting no change. On Si its +1/0 levels were on average 0.31 eV too low (28%), and its 0/−1 levels 0.13 eV too high (12%). On SiC those of a C adatom over a second-layer C, which may not be the measured centre, were 2.01 eV too high (62%). On the hollow site, which was tried afterwards, its +1/0 level was 0.43 eV too low (13%), and its 0/−1 level 0.92 eV too high (28%). Against 46 measured levels of main-group defects in bulk crystals, placed in the middle of such stacks' channels, HSE06 gave a value for 43, and was 0.13 eV off on average (7% of the gap). That missed our marks, but beat predicting no change between like cases. Against 24 measured levels of transition metals placed likewise, HSE06 was 0.18 eV off on average (13% of the gap). That passed our check. Against 9 measured levels in insulators, which are less surely assigned, HSE06 gave a value for 7, and was 0.54 eV off on average (8% of the insulator's calculated gap), mostly too low. That missed our marks, but beat predicting no change between like cases. Against 36 measured valence offsets at insulators, HSE06 was 0.73 eV off on average (36% of their size), mostly too low. That missed our marks, but beat predicting no change between like cases. HSE06's isotropic hyperfine couplings were a median of 22% from 9 measured ones. That missed our marks, but beat predicting no change between like cases. For Si₃N₄ on the polar faces of Al₀.₂₅Ga₀.₇₅N, the HSE06 barrier for holes from Al₀.₂₅Ga₀.₇₅N into amorphous Si₃N₄, at its (0001) face, is 0.83 eV (19% of the latter layer's calculated gap) under one laboratory's measurement. For Si₃N₄ on the polar faces of Al₀.₂₅Ga₀.₇₅N, the HSE06 barrier for electrons from Al₀.₂₅Ga₀.₇₅N into amorphous Si₃N₄, at its (0001) face, is 0.70 eV (94%) over one laboratory's measurement. At the nitride's K centre (a dangling bond on Si with three N behind it), HSE06 had the neutral's spin on that Si, as measured, at 6 of 6 sites, and the measured negative U at 2 of 6 sites (with no value at 1). The mean of its two levels was 1.22 eV too low (27% of the gap). This is no independent check. "}], "members": [{"member": "0%: a vacancy of N, with GaN", "note": "In HSE06's charge +4 the passivant has left the vacancy's neighbours, and bonds only to N253. That charge's energies and levels are those of the open vacancy with the passivant beside it. In HSE06's charge +3 the passivant has left the vacancy's neighbours, and bonds only to N253. That charge's energies and levels are those of the open vacancy with the passivant beside it. In HSE06's charge +2 the passivant has left the vacancy's neighbours, and bonds only to N243. That charge's energies and levels are those of the open vacancy with the passivant beside it. In HSE06's charge +1 the passivant has left the vacancy's neighbours, and bonds only to N253. The vacancy has itself moved or spread, so that charge's energies and levels include a rearrangement. In HSE06's charge 0 the passivant has left the vacancy's neighbours, and bonds only to N253. The vacancy has itself moved or spread, so that charge's energies and levels include a rearrangement. In HSE06's charge −1 the passivant has left the vacancy's neighbours, and bonds only to N253. The vacancy has itself moved or spread, so that charge's energies and levels include a rearrangement. In HSE06's charge −2 the passivant has left the vacancy's neighbours, and bonds only to N253. The vacancy has itself moved or spread, so that charge's energies and levels include a rearrangement. Bare: In HSE06's charge −1 and −3 the form given has rebonded, so that the defect left the site at which it was made, or spread into the glass. A level to a charge that stayed includes that rearrangement, which needn't be undone when the carrier returns. With the passivant: In HSE06's charge +1, 0, −1 and −2 the form given has rebonded, so that the defect left the site at which it was made, or spread into the glass. A level to a charge that stayed includes that rearrangement, which needn't be undone when the carrier returns.", "HSE06": 2.17, "HISS": 2.7, "TASK": 1.7, "r²SCAN": 1.61}, {"member": "25%: a vacancy of N, with Al₀.₂₅Ga₀.₇₅N", "note": "In HSE06's charge +4 the passivant has left the vacancy's neighbours, and bonds only to N242. That charge's energies and levels are those of the open vacancy with the passivant beside it. In HSE06's charge +3 the passivant has left the vacancy's neighbours, and bonds only to N253. That charge's energies and levels are those of the open vacancy with the passivant beside it. In HSE06's charge +2 the passivant has left the vacancy's neighbours, and bonds only to N243. That charge's energies and levels are those of the open vacancy with the passivant beside it. In HSE06's charge +1 the passivant has left the vacancy's neighbours, and bonds only to N253. That charge's energies and levels are those of the open vacancy with the passivant beside it. With the passivant: In charge +3 the atoms ended in different forms in HSE06 and r²SCAN, so part of their difference is one of structure.", "HSE06": 2.8, "HISS": 3.15, "TASK": 2.16, "r²SCAN": 2.18}], "agreement": {"margin": 0.05, "HISS against HSE06": {"on_each_member's_sign": {"agree": 2, "disagree": 0}, "on_each_pair's_order": {"agree": 1, "disagree": 0}, "mean_difference": 0.44, "mean_absolute_difference_as_percent_of_the_mean_size": 17.7, "mean_absolute_difference_in_changes_between_members_as_percent_of_their_mean_size": 28.6}, "TASK against HSE06": {"on_each_member's_sign": {"agree": 2, "disagree": 0}, "on_each_pair's_order": {"agree": 1, "disagree": 0}, "mean_difference": -0.555, "mean_absolute_difference_as_percent_of_the_mean_size": 22.3, "mean_absolute_difference_in_changes_between_members_as_percent_of_their_mean_size": 27.0}, "r²SCAN against HSE06": {"on_each_member's_sign": {"agree": 2, "disagree": 0}, "on_each_pair's_order": {"agree": 1, "disagree": 0}, "mean_difference": -0.59, "mean_absolute_difference_as_percent_of_the_mean_size": 23.7, "mean_absolute_difference_in_changes_between_members_as_percent_of_their_mean_size": 9.5}}}, {"quantity": "the level 0/−1 with the passivant, in eV over the valence edge of the material that each member names", "methods_and_checks": [{"for": ["0%: a vacancy of N, with GaN"], "about": "Plane-wave PAW DFT, with waves that fade out about a cutoff of 510 eV and end at 561, the one k-point (¼, ¼, ¼) and 0.01 eV of Gaussian smearing. The meta-GGA r²SCAN and the screened hybrid HSE06 each relaxed all the atoms, at a fixed lattice. The learned potential PET-MAD proposed the forms. Each defect is in its lowest held charge, and a group such as OH is whole unless a note says otherwise. A layer's band edges are calculated apart, in the same functional on a k-mesh, and lined up by the potential at its inner atoms. They are the bulk material's, and lack a thin layer's confinement, though a monolayer's are those of the lone sheet. A crystal's have r²SCAN's shift from spin–orbit coupling, which nothing else has, and a glass's lie in the tails of its bands. Against 10 measured activation energies of H₂'s reaction with dangling bonds and of the H's loss, with zero-point terms, HSE06 was 0.35 eV off on average (16% of their size). That missed our marks, but beat predicting no change between like cases. The others' mean misses were: HISS 0.36 eV (17%), r²SCAN 0.39 eV (18%). At the Si and Ge of a channel, its barriers counted from H₂ in the gas were on average 0.33 eV too low (21%), and its energies to free an H atom 0.48 eV too high (18%). Some of the measured barriers count from H₂ dissolved in the oxide, which could move that first error by 0.1 eV (6%) either way. Those are all in Si, SiGe, SiC or SiO₂, and no other material's, passivant's or step's energy was checked. r²SCAN's anharmonic X–H stretches were on average 2.6% from 12 measured ones, some of them on free surfaces. That failed our check, as it did no better between like cases than predicting no change. Against 10 measured levels of dangling bonds at Si and SiC under SiO₂, HSE06 was 0.58 eV off on average (28% of the gap). That failed our check, as it did no better between like cases than predicting no change. On Si its +1/0 levels were on average 0.31 eV too low (28%), and its 0/−1 levels 0.13 eV too high (12%). On SiC those of a C adatom over a second-layer C, which may not be the measured centre, were 2.01 eV too high (62%). On the hollow site, which was tried afterwards, its +1/0 level was 0.43 eV too low (13%), and its 0/−1 level 0.92 eV too high (28%). Against 46 measured levels of main-group defects in bulk crystals, placed in the middle of such stacks' channels, HSE06 gave a value for 43, and was 0.13 eV off on average (7% of the gap). That missed our marks, but beat predicting no change between like cases. Against 24 measured levels of transition metals placed likewise, HSE06 was 0.18 eV off on average (13% of the gap). That passed our check. Against 9 measured levels in insulators, which are less surely assigned, HSE06 gave a value for 7, and was 0.54 eV off on average (8% of the insulator's calculated gap), mostly too low. That missed our marks, but beat predicting no change between like cases. Against 36 measured valence offsets at insulators, HSE06 was 0.73 eV off on average (36% of their size), mostly too low. That missed our marks, but beat predicting no change between like cases. HSE06's isotropic hyperfine couplings were a median of 22% from 9 measured ones. That missed our marks, but beat predicting no change between like cases. For Si₃N₄ on the polar faces of GaN, the HSE06 barrier for holes from amorphous Si₃N₄ into GaN, at its (0001) face, is 0.10 eV (23%) over the median of 4 laboratories' measurements, which span 1.6 eV. For Si₃N₄ on the polar faces of GaN, the HSE06 barrier for holes from GaN into amorphous Si₃N₄, at its (000-1) face, is 0.51 eV (11% of the latter layer's calculated gap) under the median of 2 laboratories' measurements. At the nitride's K centre (a dangling bond on Si with three N behind it), HSE06 had the neutral's spin on that Si, as measured, at 6 of 6 sites, and the measured negative U at 2 of 6 sites (with no value at 1). The mean of its two levels was 1.22 eV too low (27% of the gap). This is no independent check. "}, {"for": ["25%: a vacancy of N, with Al₀.₂₅Ga₀.₇₅N"], "about": "Plane-wave PAW DFT, with waves that fade out about a cutoff of 510 eV and end at 561, the one k-point (¼, ¼, ¼) and 0.01 eV of Gaussian smearing. The meta-GGA r²SCAN and the screened hybrid HSE06 each relaxed all the atoms, at a fixed lattice. The learned potential PET-MAD proposed the forms. Each defect is in its lowest held charge, and a group such as OH is whole unless a note says otherwise. A layer's band edges are calculated apart, in the same functional on a k-mesh, and lined up by the potential at its inner atoms. They are the bulk material's, and lack a thin layer's confinement, though a monolayer's are those of the lone sheet. A crystal's have r²SCAN's shift from spin–orbit coupling, which nothing else has, and a glass's lie in the tails of its bands. Against 10 measured activation energies of H₂'s reaction with dangling bonds and of the H's loss, with zero-point terms, HSE06 was 0.35 eV off on average (16% of their size). That missed our marks, but beat predicting no change between like cases. The others' mean misses were: HISS 0.36 eV (17%), r²SCAN 0.39 eV (18%). At the Si and Ge of a channel, its barriers counted from H₂ in the gas were on average 0.33 eV too low (21%), and its energies to free an H atom 0.48 eV too high (18%). Some of the measured barriers count from H₂ dissolved in the oxide, which could move that first error by 0.1 eV (6%) either way. Those are all in Si, SiGe, SiC or SiO₂, and no other material's, passivant's or step's energy was checked. r²SCAN's anharmonic X–H stretches were on average 2.6% from 12 measured ones, some of them on free surfaces. That failed our check, as it did no better between like cases than predicting no change. Against 10 measured levels of dangling bonds at Si and SiC under SiO₂, HSE06 was 0.58 eV off on average (28% of the gap). That failed our check, as it did no better between like cases than predicting no change. On Si its +1/0 levels were on average 0.31 eV too low (28%), and its 0/−1 levels 0.13 eV too high (12%). On SiC those of a C adatom over a second-layer C, which may not be the measured centre, were 2.01 eV too high (62%). On the hollow site, which was tried afterwards, its +1/0 level was 0.43 eV too low (13%), and its 0/−1 level 0.92 eV too high (28%). Against 46 measured levels of main-group defects in bulk crystals, placed in the middle of such stacks' channels, HSE06 gave a value for 43, and was 0.13 eV off on average (7% of the gap). That missed our marks, but beat predicting no change between like cases. Against 24 measured levels of transition metals placed likewise, HSE06 was 0.18 eV off on average (13% of the gap). That passed our check. Against 9 measured levels in insulators, which are less surely assigned, HSE06 gave a value for 7, and was 0.54 eV off on average (8% of the insulator's calculated gap), mostly too low. That missed our marks, but beat predicting no change between like cases. Against 36 measured valence offsets at insulators, HSE06 was 0.73 eV off on average (36% of their size), mostly too low. That missed our marks, but beat predicting no change between like cases. HSE06's isotropic hyperfine couplings were a median of 22% from 9 measured ones. That missed our marks, but beat predicting no change between like cases. For Si₃N₄ on the polar faces of Al₀.₂₅Ga₀.₇₅N, the HSE06 barrier for holes from Al₀.₂₅Ga₀.₇₅N into amorphous Si₃N₄, at its (0001) face, is 0.83 eV (19% of the latter layer's calculated gap) under one laboratory's measurement. For Si₃N₄ on the polar faces of Al₀.₂₅Ga₀.₇₅N, the HSE06 barrier for electrons from Al₀.₂₅Ga₀.₇₅N into amorphous Si₃N₄, at its (0001) face, is 0.70 eV (94%) over one laboratory's measurement. At the nitride's K centre (a dangling bond on Si with three N behind it), HSE06 had the neutral's spin on that Si, as measured, at 6 of 6 sites, and the measured negative U at 2 of 6 sites (with no value at 1). The mean of its two levels was 1.22 eV too low (27% of the gap). This is no independent check. "}], "members": [{"member": "0%: a vacancy of N, with GaN", "note": "In HSE06's charge +4 the passivant has left the vacancy's neighbours, and bonds only to N253. That charge's energies and levels are those of the open vacancy with the passivant beside it. In HSE06's charge +3 the passivant has left the vacancy's neighbours, and bonds only to N253. That charge's energies and levels are those of the open vacancy with the passivant beside it. In HSE06's charge +2 the passivant has left the vacancy's neighbours, and bonds only to N243. That charge's energies and levels are those of the open vacancy with the passivant beside it. In HSE06's charge +1 the passivant has left the vacancy's neighbours, and bonds only to N253. The vacancy has itself moved or spread, so that charge's energies and levels include a rearrangement. In HSE06's charge 0 the passivant has left the vacancy's neighbours, and bonds only to N253. The vacancy has itself moved or spread, so that charge's energies and levels include a rearrangement. In HSE06's charge −1 the passivant has left the vacancy's neighbours, and bonds only to N253. The vacancy has itself moved or spread, so that charge's energies and levels include a rearrangement. In HSE06's charge −2 the passivant has left the vacancy's neighbours, and bonds only to N253. The vacancy has itself moved or spread, so that charge's energies and levels include a rearrangement. Bare: In HSE06's charge −1 and −3 the form given has rebonded, so that the defect left the site at which it was made, or spread into the glass. A level to a charge that stayed includes that rearrangement, which needn't be undone when the carrier returns. With the passivant: In HSE06's charge +1, 0, −1 and −2 the form given has rebonded, so that the defect left the site at which it was made, or spread into the glass. A level to a charge that stayed includes that rearrangement, which needn't be undone when the carrier returns.", "HSE06": 3.39, "HISS": 3.87, "TASK": 3.07, "r²SCAN": 2.74}, {"member": "25%: a vacancy of N, with Al₀.₂₅Ga₀.₇₅N", "note": "In HSE06's charge +4 the passivant has left the vacancy's neighbours, and bonds only to N242. That charge's energies and levels are those of the open vacancy with the passivant beside it. In HSE06's charge +3 the passivant has left the vacancy's neighbours, and bonds only to N253. That charge's energies and levels are those of the open vacancy with the passivant beside it. In HSE06's charge +2 the passivant has left the vacancy's neighbours, and bonds only to N243. That charge's energies and levels are those of the open vacancy with the passivant beside it. In HSE06's charge +1 the passivant has left the vacancy's neighbours, and bonds only to N253. That charge's energies and levels are those of the open vacancy with the passivant beside it. With the passivant: In charge +3 the atoms ended in different forms in HSE06 and r²SCAN, so part of their difference is one of structure.", "HSE06": 4.12, "HISS": 4.71, "TASK": 3.83, "r²SCAN": 3.48}], "agreement": {"margin": 0.05, "HISS against HSE06": {"on_each_member's_sign": {"agree": 2, "disagree": 0}, "on_each_pair's_order": {"agree": 1, "disagree": 0}, "mean_difference": 0.535, "mean_absolute_difference_as_percent_of_the_mean_size": 14.2, "mean_absolute_difference_in_changes_between_members_as_percent_of_their_mean_size": 15.1}, "TASK against HSE06": {"on_each_member's_sign": {"agree": 2, "disagree": 0}, "on_each_pair's_order": {"agree": 1, "disagree": 0}, "mean_difference": -0.305, "mean_absolute_difference_as_percent_of_the_mean_size": 8.1, "mean_absolute_difference_in_changes_between_members_as_percent_of_their_mean_size": 4.1}, "r²SCAN against HSE06": {"on_each_member's_sign": {"agree": 2, "disagree": 0}, "on_each_pair's_order": {"agree": 1, "disagree": 0}, "mean_difference": -0.645, "mean_absolute_difference_as_percent_of_the_mean_size": 17.2, "mean_absolute_difference_in_changes_between_members_as_percent_of_their_mean_size": 1.4}}}, {"quantity": "the level −1/−2 with the passivant, in eV over the valence edge of the material that each member names", "methods_and_checks": [{"for": ["0%: a vacancy of N, with GaN"], "about": "Plane-wave PAW DFT, with waves that fade out about a cutoff of 510 eV and end at 561, the one k-point (¼, ¼, ¼) and 0.01 eV of Gaussian smearing. The meta-GGA r²SCAN and the screened hybrid HSE06 each relaxed all the atoms, at a fixed lattice. The learned potential PET-MAD proposed the forms. Each defect is in its lowest held charge, and a group such as OH is whole unless a note says otherwise. A layer's band edges are calculated apart, in the same functional on a k-mesh, and lined up by the potential at its inner atoms. They are the bulk material's, and lack a thin layer's confinement, though a monolayer's are those of the lone sheet. A crystal's have r²SCAN's shift from spin–orbit coupling, which nothing else has, and a glass's lie in the tails of its bands. Against 10 measured activation energies of H₂'s reaction with dangling bonds and of the H's loss, with zero-point terms, HSE06 was 0.35 eV off on average (16% of their size). That missed our marks, but beat predicting no change between like cases. The others' mean misses were: HISS 0.36 eV (17%), r²SCAN 0.39 eV (18%). At the Si and Ge of a channel, its barriers counted from H₂ in the gas were on average 0.33 eV too low (21%), and its energies to free an H atom 0.48 eV too high (18%). Some of the measured barriers count from H₂ dissolved in the oxide, which could move that first error by 0.1 eV (6%) either way. Those are all in Si, SiGe, SiC or SiO₂, and no other material's, passivant's or step's energy was checked. r²SCAN's anharmonic X–H stretches were on average 2.6% from 12 measured ones, some of them on free surfaces. That failed our check, as it did no better between like cases than predicting no change. Against 10 measured levels of dangling bonds at Si and SiC under SiO₂, HSE06 was 0.58 eV off on average (28% of the gap). That failed our check, as it did no better between like cases than predicting no change. On Si its +1/0 levels were on average 0.31 eV too low (28%), and its 0/−1 levels 0.13 eV too high (12%). On SiC those of a C adatom over a second-layer C, which may not be the measured centre, were 2.01 eV too high (62%). On the hollow site, which was tried afterwards, its +1/0 level was 0.43 eV too low (13%), and its 0/−1 level 0.92 eV too high (28%). Against 46 measured levels of main-group defects in bulk crystals, placed in the middle of such stacks' channels, HSE06 gave a value for 43, and was 0.13 eV off on average (7% of the gap). That missed our marks, but beat predicting no change between like cases. Against 24 measured levels of transition metals placed likewise, HSE06 was 0.18 eV off on average (13% of the gap). That passed our check. Against 9 measured levels in insulators, which are less surely assigned, HSE06 gave a value for 7, and was 0.54 eV off on average (8% of the insulator's calculated gap), mostly too low. That missed our marks, but beat predicting no change between like cases. Against 36 measured valence offsets at insulators, HSE06 was 0.73 eV off on average (36% of their size), mostly too low. That missed our marks, but beat predicting no change between like cases. HSE06's isotropic hyperfine couplings were a median of 22% from 9 measured ones. That missed our marks, but beat predicting no change between like cases. For Si₃N₄ on the polar faces of GaN, the HSE06 barrier for holes from amorphous Si₃N₄ into GaN, at its (0001) face, is 0.10 eV (23%) over the median of 4 laboratories' measurements, which span 1.6 eV. For Si₃N₄ on the polar faces of GaN, the HSE06 barrier for holes from GaN into amorphous Si₃N₄, at its (000-1) face, is 0.51 eV (11% of the latter layer's calculated gap) under the median of 2 laboratories' measurements. At the nitride's K centre (a dangling bond on Si with three N behind it), HSE06 had the neutral's spin on that Si, as measured, at 6 of 6 sites, and the measured negative U at 2 of 6 sites (with no value at 1). The mean of its two levels was 1.22 eV too low (27% of the gap). This is no independent check. "}, {"for": ["25%: a vacancy of N, with Al₀.₂₅Ga₀.₇₅N"], "about": "Plane-wave PAW DFT, with waves that fade out about a cutoff of 510 eV and end at 561, the one k-point (¼, ¼, ¼) and 0.01 eV of Gaussian smearing. The meta-GGA r²SCAN and the screened hybrid HSE06 each relaxed all the atoms, at a fixed lattice. The learned potential PET-MAD proposed the forms. Each defect is in its lowest held charge, and a group such as OH is whole unless a note says otherwise. A layer's band edges are calculated apart, in the same functional on a k-mesh, and lined up by the potential at its inner atoms. They are the bulk material's, and lack a thin layer's confinement, though a monolayer's are those of the lone sheet. A crystal's have r²SCAN's shift from spin–orbit coupling, which nothing else has, and a glass's lie in the tails of its bands. Against 10 measured activation energies of H₂'s reaction with dangling bonds and of the H's loss, with zero-point terms, HSE06 was 0.35 eV off on average (16% of their size). That missed our marks, but beat predicting no change between like cases. The others' mean misses were: HISS 0.36 eV (17%), r²SCAN 0.39 eV (18%). At the Si and Ge of a channel, its barriers counted from H₂ in the gas were on average 0.33 eV too low (21%), and its energies to free an H atom 0.48 eV too high (18%). Some of the measured barriers count from H₂ dissolved in the oxide, which could move that first error by 0.1 eV (6%) either way. Those are all in Si, SiGe, SiC or SiO₂, and no other material's, passivant's or step's energy was checked. r²SCAN's anharmonic X–H stretches were on average 2.6% from 12 measured ones, some of them on free surfaces. That failed our check, as it did no better between like cases than predicting no change. Against 10 measured levels of dangling bonds at Si and SiC under SiO₂, HSE06 was 0.58 eV off on average (28% of the gap). That failed our check, as it did no better between like cases than predicting no change. On Si its +1/0 levels were on average 0.31 eV too low (28%), and its 0/−1 levels 0.13 eV too high (12%). On SiC those of a C adatom over a second-layer C, which may not be the measured centre, were 2.01 eV too high (62%). On the hollow site, which was tried afterwards, its +1/0 level was 0.43 eV too low (13%), and its 0/−1 level 0.92 eV too high (28%). Against 46 measured levels of main-group defects in bulk crystals, placed in the middle of such stacks' channels, HSE06 gave a value for 43, and was 0.13 eV off on average (7% of the gap). That missed our marks, but beat predicting no change between like cases. Against 24 measured levels of transition metals placed likewise, HSE06 was 0.18 eV off on average (13% of the gap). That passed our check. Against 9 measured levels in insulators, which are less surely assigned, HSE06 gave a value for 7, and was 0.54 eV off on average (8% of the insulator's calculated gap), mostly too low. That missed our marks, but beat predicting no change between like cases. Against 36 measured valence offsets at insulators, HSE06 was 0.73 eV off on average (36% of their size), mostly too low. That missed our marks, but beat predicting no change between like cases. HSE06's isotropic hyperfine couplings were a median of 22% from 9 measured ones. That missed our marks, but beat predicting no change between like cases. For Si₃N₄ on the polar faces of Al₀.₂₅Ga₀.₇₅N, the HSE06 barrier for holes from Al₀.₂₅Ga₀.₇₅N into amorphous Si₃N₄, at its (0001) face, is 0.83 eV (19% of the latter layer's calculated gap) under one laboratory's measurement. For Si₃N₄ on the polar faces of Al₀.₂₅Ga₀.₇₅N, the HSE06 barrier for electrons from Al₀.₂₅Ga₀.₇₅N into amorphous Si₃N₄, at its (0001) face, is 0.70 eV (94%) over one laboratory's measurement. At the nitride's K centre (a dangling bond on Si with three N behind it), HSE06 had the neutral's spin on that Si, as measured, at 6 of 6 sites, and the measured negative U at 2 of 6 sites (with no value at 1). The mean of its two levels was 1.22 eV too low (27% of the gap). This is no independent check. "}], "members": [{"member": "0%: a vacancy of N, with GaN", "note": "In HSE06's charge +4 the passivant has left the vacancy's neighbours, and bonds only to N253. That charge's energies and levels are those of the open vacancy with the passivant beside it. In HSE06's charge +3 the passivant has left the vacancy's neighbours, and bonds only to N253. That charge's energies and levels are those of the open vacancy with the passivant beside it. In HSE06's charge +2 the passivant has left the vacancy's neighbours, and bonds only to N243. That charge's energies and levels are those of the open vacancy with the passivant beside it. In HSE06's charge +1 the passivant has left the vacancy's neighbours, and bonds only to N253. The vacancy has itself moved or spread, so that charge's energies and levels include a rearrangement. In HSE06's charge 0 the passivant has left the vacancy's neighbours, and bonds only to N253. The vacancy has itself moved or spread, so that charge's energies and levels include a rearrangement. In HSE06's charge −1 the passivant has left the vacancy's neighbours, and bonds only to N253. The vacancy has itself moved or spread, so that charge's energies and levels include a rearrangement. In HSE06's charge −2 the passivant has left the vacancy's neighbours, and bonds only to N253. The vacancy has itself moved or spread, so that charge's energies and levels include a rearrangement. Bare: In HSE06's charge −1 and −3 the form given has rebonded, so that the defect left the site at which it was made, or spread into the glass. A level to a charge that stayed includes that rearrangement, which needn't be undone when the carrier returns. With the passivant: In HSE06's charge +1, 0, −1 and −2 the form given has rebonded, so that the defect left the site at which it was made, or spread into the glass. A level to a charge that stayed includes that rearrangement, which needn't be undone when the carrier returns.", "HSE06": 3.63, "HISS": 4.08, "TASK": 3.18, "r²SCAN": 3.03}, {"member": "25%: a vacancy of N, with Al₀.₂₅Ga₀.₇₅N", "note": "In HSE06's charge +4 the passivant has left the vacancy's neighbours, and bonds only to N242. That charge's energies and levels are those of the open vacancy with the passivant beside it. In HSE06's charge +3 the passivant has left the vacancy's neighbours, and bonds only to N253. That charge's energies and levels are those of the open vacancy with the passivant beside it. In HSE06's charge +2 the passivant has left the vacancy's neighbours, and bonds only to N243. That charge's energies and levels are those of the open vacancy with the passivant beside it. In HSE06's charge +1 the passivant has left the vacancy's neighbours, and bonds only to N253. That charge's energies and levels are those of the open vacancy with the passivant beside it. With the passivant: In charge +3 the atoms ended in different forms in HSE06 and r²SCAN, so part of their difference is one of structure.", "HSE06": 4.41, "HISS": 5.08, "TASK": 4.11, "r²SCAN": 3.79}], "agreement": {"margin": 0.05, "HISS against HSE06": {"on_each_member's_sign": {"agree": 2, "disagree": 0}, "on_each_pair's_order": {"agree": 1, "disagree": 0}, "mean_difference": 0.56, "mean_absolute_difference_as_percent_of_the_mean_size": 13.9, "mean_absolute_difference_in_changes_between_members_as_percent_of_their_mean_size": 28.2}, "TASK against HSE06": {"on_each_member's_sign": {"agree": 2, "disagree": 0}, "on_each_pair's_order": {"agree": 1, "disagree": 0}, "mean_difference": -0.375, "mean_absolute_difference_as_percent_of_the_mean_size": 9.3, "mean_absolute_difference_in_changes_between_members_as_percent_of_their_mean_size": 19.2}, "r²SCAN against HSE06": {"on_each_member's_sign": {"agree": 2, "disagree": 0}, "on_each_pair's_order": {"agree": 1, "disagree": 0}, "mean_difference": -0.61, "mean_absolute_difference_as_percent_of_the_mean_size": 15.2, "mean_absolute_difference_in_changes_between_members_as_percent_of_their_mean_size": 2.6}}}]}